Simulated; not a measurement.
{"material": "Ca in Ag at 400 K", "family": "solutes at the grain boundaries of a chip's metals", "design": {"metal": "Ag", "solute": "Ca", "kelvin": 400}, "subject": "A solute's segregation to high-angle grain boundaries of a metal", "method": "The DFT code: r²SCAN with PAW at 420 eV and Gaussian smearing of 0.2 eV, extrapolated to none, with spin where the host is Ni, and a starting spin on solutes that may keep one. One solute lies in a cube of 108 atoms, or at one of three high-angle boundaries in a periodic bicrystal of 88 to 100. The learned potential PET-OMat (or PET-MAD, for O and F in Ni) picks up to four sites at each, and DFT relaxes them. The boundaries' widths, the harmonic vibrations and the thermal expansion come from such a potential. White and Coghlan's isotherm combines the sites. Each energy is corrected, from DFT's stress, for the strain that the cell would release if the grain could swell or the boundary widen. The boundary's stiffness is the potential's.", "check_against_measurements": {"summary": "Fourteen pairs, eleven in Cu or Ni and one each in Al, Pt and Nb, were compared with tracer diffusion, Auger spectra, microanalysis and boundary energies (among them Divinski and co-workers' on Ag, Bi, Ge and Ni in Cu), whose methods can differ by 0.3 eV, and by 0.9 for Fe in Cu. The change between two solutes, which was tested only in Cu and Ni, was 0.28 eV off, against 0.46 for predicting no change (in Cu alone, 0.27 against 0.34), with 17 of 18 large changes in the right direction, and our values were on average 0.2 eV too strong, and up to 0.5, or 0.7 for Co in Nb, a metal that isn't offered because one of our boundaries in it is unsound. The measured values were about 0.6 of ours, so the error grows with the strength, and none stronger than −1.1 eV was checked outside Fe. In Fe, which isn't offered, ten pairs did worse than predicting no change (0.55 against 0.35). Six more pairs, whose measurements are probably only bounds, came out 0.2 to 0.7 eV stronger than those, and nothing checks a solute in Ag, the deepest site or the added volume. The clean boundaries' energies, which the reports print, failed a check against hot metals (0.92 J/m² in Cu, against 0.63).", "properties": {"free energy of segregation to the boundaries": {"bar": "missed, with an error in a change of 0.28 eV on the fourteen pairs that we picked after seeing the measurements and before calculating, which is just at the bar and beats the 0.46 of predicting no change, and of 0.47 eV, with 12 of 18 large changes in the right direction, under the rules as first written, where predicting no change gives 0.39", "least_change_taken_as_resolved": "0.55 eV"}}, "failed": {"a clean boundary's energy": "an error in a change of 0.60 in the logarithm, against a bar of 0.30 and 0.50 for predicting no change"}}, "limits": "Three ordered boundaries stand for a polycrystal's. The sites fill independently, so solutes neither attract nor repel one another, beyond their own images 7 to 10 Å away. Whether the solute would dissolve or precipitate isn't tested. A site is set aside if the boundary rebuilds around it and stays so without the solute. In the small cell one grain can slide about 1 Å towards a solute. Such sites are kept, and their number is rough. A solute with no preference comes out near −0.05 eV, since the sites that are counted can make several monolayers. A solute with spin starts from one state in each cell, and no lower one is sought. In test cells of non-magnetic metals, of which only Cu's had a grain boundary, other starts lowered none by more than 0.13 eV, except Co in Au (0.7 eV).", "values": [{"property": "volume that one dissolved atom adds", "value": 10.426, "unit": "Å³"}, {"property": "free energy of segregation to the boundaries", "value": -0.534, "unit": "eV"}, {"property": "segregation energy at the deepest site that was calculated", "value": -0.7, "unit": "eV"}], "free_energy_of_segregation_eV_by_kelvin": {"400": -0.534, "500": -0.502, "600": -0.472, "700": -0.444, "800": -0.418, "900": -0.394}, "report": "Ag is fcc here, with a = 4.105 Å and a bulk modulus of 102 GPa.\nIn the grain, Ca (in place of one Ag, 12 neighbours at 2.98 Å and the next at 4.08) changes the volume by +10.43 Å³, or +60% of one Ag atom's. The learned potential PET-OMat relaxed that cell, and r²SCAN's forces on it were too small to ask for a further step.\nThe energy to move one Ca from the grain to each site, without vibrations, so that a negative one attracts it. The learned potential PET-OMat picked and first relaxed these sites, and r²SCAN in the DFT code relaxed them further wherever its forces asked for that. A site's number names a place in that clean boundary, and is the same for every solute in this metal. Its count can take in other sites that are nearly alike.\n  Σ5(210) tilt, clean 0.58 J/m² at 0 K:\n    -0.70 eV, counted as 10.6 sites/nm² (in place of one Ag, 0.6 Å from site 2, 15 neighbours at 2.94–3.50 Å and the next at 4.13)\n    -0.67 eV, counted as 5.3 sites/nm² (in place of one Ag, 0.0 Å from site 3, 12 neighbours at 3.09–3.19 Å and the next at 3.98)\n    -0.15 eV, counted as 5.3 sites/nm² (in place of one Ag, 0.5 Å from site 1, with like sites only 2.62 Å apart, 10 neighbours at 2.70–3.27 Å and the next at 3.58)\n  Σ9(221) tilt, clean 0.45 J/m² at 0 K:\n    -0.40 eV, counted as 4.0 sites/nm² (in place of one Ag, 0.5 Å from site 3, with like sites only 2.90 Å apart, 15 neighbours at 2.80–3.81 Å and the next at 4.15)\n    -0.36 eV, counted as 4.0 sites/nm² (in place of one Ag, 0.5 Å from site 2, with like sites only 2.90 Å apart, 15 neighbours at 2.79–3.80 Å and the next at 4.18)\n    -0.19 eV, counted as 4.0 sites/nm² (in place of one Ag, 0.3 Å from site 5, with like sites only 2.90 Å apart, 13 neighbours at 2.93–3.66 Å and the next at 4.19)\n  Σ5(100) twist, clean 0.47 J/m² at 0 K:\n    -0.58 eV, counted as 4.7 sites/nm² (in place of one Ag, with the grains slid, 12 neighbours at 3.07–3.12 Å and the next at 3.95)\n    -0.12 eV, counted as 19.0 sites/nm² (in place of one Ag, 0.1 Å from site 3, with like sites only 2.85 Å apart, 12 neighbours at 2.93–3.11 Å and the next at 3.93)\n    -0.02 eV, counted as 4.7 sites/nm² (in place of one Ag, 0.0 Å from site 4, 12 neighbours at 2.97–3.05 Å and the next at 4.00)\n    Sites set aside, since the metal stayed rebuilt in the potential once the solute was gone: 1.\nTo the three boundaries together, at 400 K and a quarter of a monolayer, the free energy of segregation is -0.53 eV. It would be -0.63 without the vibrations and thermal expansion, which are the learned potential's, on the structures that it relaxed.", "cells": [{"cell": "clean grain", "dft_version": "0.2.0", "k_mesh": [6, 6, 6], "energy_eV": -821225.5032094361, "stress_GPa": [[0.0319, -0.0, 0.0], [-0.0, 0.0319, -0.0], [0.0, -0.0, 0.0319]], "total_site_moment_bohr_magnetons": 0.0, "start_made_by": "the ideal lattice", "start_angstrom": {"symbols": ["Ag", "Ag", "Ag", "Ag", "Ag", "Ag", "Ag", "Ag", "Ag", "Ag", "Ag", "Ag", "Ag", "Ag", "Ag", "Ag", "Ag", "Ag", "Ag", "Ag", "Ag", "Ag", "Ag", "Ag", "Ag", "Ag", "Ag", "Ag", "Ag", "Ag", "Ag", "Ag", "Ag", "Ag", "Ag", "Ag", "Ag", "Ag", "Ag", "Ag", "Ag", "Ag", "Ag", "Ag", "Ag", "Ag", "Ag", "Ag", "Ag", "Ag", "Ag", "Ag", "Ag", "Ag", "Ag", "Ag", "Ag", "Ag", "Ag", "Ag", "Ag", "Ag", "Ag", "Ag", "Ag", "Ag", "Ag", "Ag", "Ag", "Ag", "Ag", "Ag", "Ag", "Ag", "Ag", "Ag", "Ag", "Ag", "Ag", "Ag", "Ag", "Ag", "Ag", "Ag", "Ag", "Ag", "Ag", "Ag", "Ag", "Ag", "Ag", "Ag", "Ag", "Ag", "Ag", "Ag", "Ag", "Ag", "Ag", "Ag", "Ag", "Ag", "Ag", "Ag", "Ag", "Ag", "Ag", "Ag"], "cell": [[12.3144, 0.0, 0.0], [0.0, 12.3144, 0.0], [0.0, 0.0, 12.3144]], "positions": [[0.0, 0.0, 0.0], [0.0, 2.0524, 2.0524], [2.0524, 0.0, 2.0524], [2.0524, 2.0524, 0.0], [0.0, 0.0, 4.1048], [0.0, 2.0524, 6.1572], [2.0524, 0.0, 6.1572], [2.0524, 2.0524, 4.1048], [0.0, 0.0, 8.2096], [0.0, 2.0524, 10.262], [2.0524, 0.0, 10.262], [2.0524, 2.0524, 8.2096], [0.0, 4.1048, 0.0], [0.0, 6.1572, 2.0524], [2.0524, 4.1048, 2.0524], [2.0524, 6.1572, 0.0], [0.0, 4.1048, 4.1048], [0.0, 6.1572, 6.1572], [2.0524, 4.1048, 6.1572], [2.0524, 6.1572, 4.1048], [0.0, 4.1048, 8.2096], [0.0, 6.1572, 10.262], [2.0524, 4.1048, 10.262], [2.0524, 6.1572, 8.2096], [0.0, 8.2096, 0.0], [0.0, 10.262, 2.0524], [2.0524, 8.2096, 2.0524], [2.0524, 10.262, 0.0], [0.0, 8.2096, 4.1048], [0.0, 10.262, 6.1572], [2.0524, 8.2096, 6.1572], [2.0524, 10.262, 4.1048], [0.0, 8.2096, 8.2096], [0.0, 10.262, 10.262], [2.0524, 8.2096, 10.262], [2.0524, 10.262, 8.2096], [4.1048, 0.0, 0.0], [4.1048, 2.0524, 2.0524], [6.1572, 0.0, 2.0524], [6.1572, 2.0524, 0.0], [4.1048, 0.0, 4.1048], [4.1048, 2.0524, 6.1572], [6.1572, 0.0, 6.1572], [6.1572, 2.0524, 4.1048], [4.1048, 0.0, 8.2096], [4.1048, 2.0524, 10.262], [6.1572, 0.0, 10.262], [6.1572, 2.0524, 8.2096], [4.1048, 4.1048, 0.0], [4.1048, 6.1572, 2.0524], [6.1572, 4.1048, 2.0524], [6.1572, 6.1572, 0.0], [4.1048, 4.1048, 4.1048], [4.1048, 6.1572, 6.1572], [6.1572, 4.1048, 6.1572], [6.1572, 6.1572, 4.1048], [4.1048, 4.1048, 8.2096], [4.1048, 6.1572, 10.262], [6.1572, 4.1048, 10.262], [6.1572, 6.1572, 8.2096], [4.1048, 8.2096, 0.0], [4.1048, 10.262, 2.0524], [6.1572, 8.2096, 2.0524], [6.1572, 10.262, 0.0], [4.1048, 8.2096, 4.1048], [4.1048, 10.262, 6.1572], [6.1572, 8.2096, 6.1572], [6.1572, 10.262, 4.1048], [4.1048, 8.2096, 8.2096], [4.1048, 10.262, 10.262], [6.1572, 8.2096, 10.262], [6.1572, 10.262, 8.2096], [8.2096, 0.0, 0.0], [8.2096, 2.0524, 2.0524], [10.262, 0.0, 2.0524], [10.262, 2.0524, 0.0], [8.2096, 0.0, 4.1048], [8.2096, 2.0524, 6.1572], [10.262, 0.0, 6.1572], [10.262, 2.0524, 4.1048], [8.2096, 0.0, 8.2096], [8.2096, 2.0524, 10.262], [10.262, 0.0, 10.262], [10.262, 2.0524, 8.2096], [8.2096, 4.1048, 0.0], [8.2096, 6.1572, 2.0524], [10.262, 4.1048, 2.0524], [10.262, 6.1572, 0.0], [8.2096, 4.1048, 4.1048], [8.2096, 6.1572, 6.1572], [10.262, 4.1048, 6.1572], [10.262, 6.1572, 4.1048], [8.2096, 4.1048, 8.2096], [8.2096, 6.1572, 10.262], [10.262, 4.1048, 10.262], [10.262, 6.1572, 8.2096], [8.2096, 8.2096, 0.0], [8.2096, 10.262, 2.0524], [10.262, 8.2096, 2.0524], [10.262, 10.262, 0.0], [8.2096, 8.2096, 4.1048], [8.2096, 10.262, 6.1572], [10.262, 8.2096, 6.1572], [10.262, 10.262, 4.1048], [8.2096, 8.2096, 8.2096], [8.2096, 10.262, 10.262], [10.262, 8.2096, 10.262], [10.262, 10.262, 8.2096]]}, "relaxed_by_dft_angstrom": {"symbols": ["Ag", "Ag", "Ag", "Ag", "Ag", "Ag", "Ag", "Ag", "Ag", "Ag", "Ag", "Ag", "Ag", "Ag", "Ag", "Ag", "Ag", "Ag", "Ag", "Ag", "Ag", "Ag", "Ag", "Ag", "Ag", "Ag", "Ag", "Ag", "Ag", "Ag", "Ag", "Ag", "Ag", "Ag", "Ag", "Ag", "Ag", "Ag", "Ag", "Ag", "Ag", "Ag", "Ag", "Ag", "Ag", "Ag", "Ag", "Ag", "Ag", "Ag", "Ag", "Ag", "Ag", "Ag", "Ag", "Ag", "Ag", "Ag", "Ag", "Ag", "Ag", "Ag", "Ag", "Ag", "Ag", "Ag", "Ag", "Ag", "Ag", "Ag", "Ag", "Ag", "Ag", "Ag", "Ag", "Ag", "Ag", "Ag", "Ag", "Ag", "Ag", "Ag", "Ag", "Ag", "Ag", "Ag", "Ag", "Ag", "Ag", "Ag", "Ag", "Ag", "Ag", "Ag", "Ag", "Ag", "Ag", "Ag", "Ag", "Ag", "Ag", "Ag", "Ag", "Ag", "Ag", "Ag", "Ag", "Ag"], "cell": [[12.3144, 0.0, 0.0], [0.0, 12.3144, 0.0], [0.0, 0.0, 12.3144]], "positions": [[0.0, 0.0, 0.0], [0.0, 2.0524, 2.0524], [2.0524, 0.0, 2.0524], [2.0524, 2.0524, 0.0], [0.0, 0.0, 4.1048], [0.0, 2.0524, 6.1572], [2.0524, 0.0, 6.1572], [2.0524, 2.0524, 4.1048], [0.0, 0.0, 8.2096], [0.0, 2.0524, 10.262], [2.0524, 0.0, 10.262], [2.0524, 2.0524, 8.2096], [0.0, 4.1048, 0.0], [0.0, 6.1572, 2.0524], [2.0524, 4.1048, 2.0524], [2.0524, 6.1572, 0.0], [0.0, 4.1048, 4.1048], [0.0, 6.1572, 6.1572], [2.0524, 4.1048, 6.1572], [2.0524, 6.1572, 4.1048], [0.0, 4.1048, 8.2096], [0.0, 6.1572, 10.262], [2.0524, 4.1048, 10.262], [2.0524, 6.1572, 8.2096], [0.0, 8.2096, 0.0], [0.0, 10.262, 2.0524], [2.0524, 8.2096, 2.0524], [2.0524, 10.262, 0.0], [0.0, 8.2096, 4.1048], [0.0, 10.262, 6.1572], [2.0524, 8.2096, 6.1572], [2.0524, 10.262, 4.1048], [0.0, 8.2096, 8.2096], [0.0, 10.262, 10.262], [2.0524, 8.2096, 10.262], [2.0524, 10.262, 8.2096], [4.1048, 0.0, 0.0], [4.1048, 2.0524, 2.0524], [6.1572, 0.0, 2.0524], [6.1572, 2.0524, 0.0], [4.1048, 0.0, 4.1048], [4.1048, 2.0524, 6.1572], [6.1572, 0.0, 6.1572], [6.1572, 2.0524, 4.1048], [4.1048, 0.0, 8.2096], [4.1048, 2.0524, 10.262], [6.1572, 0.0, 10.262], [6.1572, 2.0524, 8.2096], [4.1048, 4.1048, 0.0], [4.1048, 6.1572, 2.0524], [6.1572, 4.1048, 2.0524], [6.1572, 6.1572, 0.0], [4.1048, 4.1048, 4.1048], [4.1048, 6.1572, 6.1572], [6.1572, 4.1048, 6.1572], [6.1572, 6.1572, 4.1048], [4.1048, 4.1048, 8.2096], [4.1048, 6.1572, 10.262], [6.1572, 4.1048, 10.262], [6.1572, 6.1572, 8.2096], [4.1048, 8.2096, 0.0], [4.1048, 10.262, 2.0524], [6.1572, 8.2096, 2.0524], [6.1572, 10.262, 0.0], [4.1048, 8.2096, 4.1048], [4.1048, 10.262, 6.1572], [6.1572, 8.2096, 6.1572], [6.1572, 10.262, 4.1048], [4.1048, 8.2096, 8.2096], [4.1048, 10.262, 10.262], [6.1572, 8.2096, 10.262], [6.1572, 10.262, 8.2096], [8.2096, 0.0, 0.0], [8.2096, 2.0524, 2.0524], [10.262, 0.0, 2.0524], [10.262, 2.0524, 0.0], [8.2096, 0.0, 4.1048], [8.2096, 2.0524, 6.1572], [10.262, 0.0, 6.1572], [10.262, 2.0524, 4.1048], [8.2096, 0.0, 8.2096], [8.2096, 2.0524, 10.262], [10.262, 0.0, 10.262], [10.262, 2.0524, 8.2096], [8.2096, 4.1048, 0.0], [8.2096, 6.1572, 2.0524], [10.262, 4.1048, 2.0524], [10.262, 6.1572, 0.0], [8.2096, 4.1048, 4.1048], [8.2096, 6.1572, 6.1572], [10.262, 4.1048, 6.1572], [10.262, 6.1572, 4.1048], [8.2096, 4.1048, 8.2096], [8.2096, 6.1572, 10.262], [10.262, 4.1048, 10.262], [10.262, 6.1572, 8.2096], [8.2096, 8.2096, 0.0], [8.2096, 10.262, 2.0524], [10.262, 8.2096, 2.0524], [10.262, 10.262, 0.0], [8.2096, 8.2096, 4.1048], [8.2096, 10.262, 6.1572], [10.262, 8.2096, 6.1572], [10.262, 10.262, 4.1048], [8.2096, 8.2096, 8.2096], [8.2096, 10.262, 10.262], [10.262, 8.2096, 10.262], [10.262, 10.262, 8.2096]]}}, {"cell": "grain with one Ca", "site": "in place of one Ag, 12 neighbours at 2.98 Å and the next at 4.08", "energy_from_the_grain_eV": 0.0, "k_mesh": [6, 6, 6], "energy_eV": -815443.6847738969, "stress_GPa": [[-0.5387, 0.0, 0.0], [0.0, -0.5387, 0.0], [0.0, 0.0, -0.5387]], "total_site_moment_bohr_magnetons": 0.0, "start_made_by": "relaxation in the learned potential PET-OMat", "start_angstrom": {"symbols": ["Ca", "Ag", "Ag", "Ag", "Ag", "Ag", "Ag", "Ag", "Ag", "Ag", "Ag", "Ag", "Ag", "Ag", "Ag", "Ag", "Ag", "Ag", "Ag", "Ag", "Ag", "Ag", "Ag", "Ag", "Ag", "Ag", "Ag", "Ag", "Ag", "Ag", "Ag", "Ag", "Ag", "Ag", "Ag", "Ag", "Ag", "Ag", "Ag", "Ag", "Ag", "Ag", "Ag", "Ag", "Ag", "Ag", "Ag", "Ag", "Ag", "Ag", "Ag", "Ag", "Ag", "Ag", "Ag", "Ag", "Ag", "Ag", "Ag", "Ag", "Ag", "Ag", "Ag", "Ag", "Ag", "Ag", "Ag", "Ag", "Ag", "Ag", "Ag", "Ag", "Ag", "Ag", "Ag", "Ag", "Ag", "Ag", "Ag", "Ag", "Ag", "Ag", "Ag", "Ag", "Ag", "Ag", "Ag", "Ag", "Ag", "Ag", "Ag", "Ag", "Ag", "Ag", "Ag", "Ag", "Ag", "Ag", "Ag", "Ag", "Ag", "Ag", "Ag", "Ag", "Ag", "Ag", "Ag", "Ag"], "cell": [[12.3144, 0.0, 0.0], [0.0, 12.3144, 0.0], [0.0, 0.0, 12.3144]], "positions": [[0.001141, 0.002503, 0.005775], [0.001141, 2.111571, 2.114843], [2.110209, 0.002503, 2.114843], [2.110209, 2.111571, 0.005775], [0.001141, 0.002503, 4.08675], [0.001141, 2.048505, 6.162975], [2.047143, 0.002503, 6.162975], [2.061418, 2.06278, 4.124042], [0.001141, 0.002503, 8.2392], [0.001141, 2.111571, 10.211107], [2.110209, 0.002503, 10.211107], [2.061418, 2.06278, 8.201908], [0.001141, 4.083478, 0.005775], [0.001141, 6.159703, 2.051777], [2.061418, 4.12077, 2.066052], [2.047143, 6.159703, 0.005775], [0.001141, 4.133116, 4.136388], [0.001141, 6.159703, 6.162975], [2.059056, 4.109747, 6.162975], [2.059056, 6.159703, 4.113019], [0.001141, 4.133116, 8.189562], [0.001141, 6.159703, 10.274174], [2.061418, 4.12077, 10.259899], [2.059056, 6.159703, 8.212931], [0.001141, 8.235928, 0.005775], [0.001141, 10.207835, 2.114843], [2.061418, 8.198636, 2.066052], [2.110209, 10.207835, 0.005775], [0.001141, 8.18629, 4.136388], [0.001141, 10.270902, 6.162975], [2.059056, 8.209659, 6.162975], [2.061418, 10.256627, 4.124042], [0.001141, 8.18629, 8.189562], [0.001141, 10.207835, 10.211107], [2.061418, 8.198636, 10.259899], [2.061418, 10.256627, 8.201908], [4.082116, 0.002503, 0.005775], [4.119408, 2.06278, 2.066052], [6.158341, 0.002503, 2.051777], [6.158341, 2.048505, 0.005775], [4.131755, 0.002503, 4.136388], [4.108386, 2.060417, 6.162975], [6.158341, 0.002503, 6.162975], [6.158341, 2.060417, 4.113019], [4.131755, 0.002503, 8.189562], [4.119408, 2.06278, 10.259899], [6.158341, 0.002503, 10.274174], [6.158341, 2.060417, 8.212931], [4.131755, 4.133116, 0.005775], [4.108386, 6.159703, 2.063689], [6.158341, 4.109747, 2.063689], [6.158341, 6.159703, 0.005775], [4.10862, 4.109982, 4.113254], [4.10856, 6.159703, 6.162975], [6.158341, 4.109922, 6.162975], [6.158341, 6.159703, 4.113194], [4.10862, 4.109982, 8.212696], [4.108386, 6.159703, 10.262261], [6.158341, 4.109747, 10.262261], [6.158341, 6.159703, 8.212756], [4.131755, 8.18629, 0.005775], [4.119408, 10.256627, 2.066052], [6.158341, 8.209659, 2.063689], [6.158341, 10.270902, 0.005775], [4.10862, 8.209424, 4.113254], [4.108386, 10.258989, 6.162975], [6.158341, 8.209484, 6.162975], [6.158341, 10.258989, 4.113019], [4.10862, 8.209424, 8.212696], [4.119408, 10.256627, 10.259899], [6.158341, 8.209659, 10.262261], [6.158341, 10.258989, 8.212931], [8.234567, 0.002503, 0.005775], [8.197275, 2.06278, 2.066052], [10.206473, 0.002503, 2.114843], [10.206473, 2.111571, 0.005775], [8.184928, 0.002503, 4.136388], [8.208297, 2.060417, 6.162975], [10.26954, 0.002503, 6.162975], [10.255265, 2.06278, 4.124042], [8.184928, 0.002503, 8.189562], [8.197275, 2.06278, 10.259899], [10.206473, 0.002503, 10.211107], [10.255265, 2.06278, 8.201908], [8.184928, 4.133116, 0.005775], [8.208297, 6.159703, 2.063689], [10.255265, 4.12077, 2.066052], [10.26954, 6.159703, 0.005775], [8.208063, 4.109982, 4.113254], [8.208123, 6.159703, 6.162975], [10.257627, 4.109747, 6.162975], [10.257627, 6.159703, 4.113019], [8.208063, 4.109982, 8.212696], [8.208297, 6.159703, 10.262261], [10.255265, 4.12077, 10.259899], [10.257627, 6.159703, 8.212931], [8.184928, 8.18629, 0.005775], [8.197275, 10.256627, 2.066052], [10.255265, 8.198636, 2.066052], [10.206473, 10.207835, 0.005775], [8.208063, 8.209424, 4.113254], [8.208297, 10.258989, 6.162975], [10.257627, 8.209659, 6.162975], [10.255265, 10.256627, 4.124042], [8.208063, 8.209424, 8.212696], [8.197275, 10.256627, 10.259899], [10.255265, 8.198636, 10.259899], [10.255265, 10.256627, 8.201908]]}, "relaxed_by_dft_angstrom": {"symbols": ["Ca", "Ag", "Ag", "Ag", "Ag", "Ag", "Ag", "Ag", "Ag", "Ag", "Ag", "Ag", "Ag", "Ag", "Ag", "Ag", "Ag", "Ag", "Ag", "Ag", "Ag", "Ag", "Ag", "Ag", "Ag", "Ag", "Ag", "Ag", "Ag", "Ag", "Ag", "Ag", "Ag", "Ag", "Ag", "Ag", "Ag", "Ag", "Ag", "Ag", "Ag", "Ag", "Ag", "Ag", "Ag", "Ag", "Ag", "Ag", "Ag", "Ag", "Ag", "Ag", "Ag", "Ag", "Ag", "Ag", "Ag", "Ag", "Ag", "Ag", "Ag", "Ag", "Ag", "Ag", "Ag", "Ag", "Ag", "Ag", "Ag", "Ag", "Ag", "Ag", "Ag", "Ag", "Ag", "Ag", "Ag", "Ag", "Ag", "Ag", "Ag", "Ag", "Ag", "Ag", "Ag", "Ag", "Ag", "Ag", "Ag", "Ag", "Ag", "Ag", "Ag", "Ag", "Ag", "Ag", "Ag", "Ag", "Ag", "Ag", "Ag", "Ag", "Ag", "Ag", "Ag", "Ag", "Ag", "Ag"], "cell": [[12.3144, 0.0, 0.0], [0.0, 12.3144, 0.0], [0.0, 0.0, 12.3144]], "positions": [[0.001141, 0.002503, 0.005775], [0.001141, 2.111571, 2.114843], [2.110209, 0.002503, 2.114843], [2.110209, 2.111571, 0.005775], [0.001141, 0.002503, 4.08675], [0.001141, 2.048505, 6.162975], [2.047143, 0.002503, 6.162975], [2.061418, 2.06278, 4.124042], [0.001141, 0.002503, 8.2392], [0.001141, 2.111571, 10.211107], [2.110209, 0.002503, 10.211107], [2.061418, 2.06278, 8.201908], [0.001141, 4.083478, 0.005775], [0.001141, 6.159703, 2.051777], [2.061418, 4.12077, 2.066052], [2.047143, 6.159703, 0.005775], [0.001141, 4.133116, 4.136388], [0.001141, 6.159703, 6.162975], [2.059055, 4.109747, 6.162975], [2.059055, 6.159703, 4.113019], [0.001141, 4.133116, 8.189562], [0.001141, 6.159703, 10.274174], [2.061418, 4.12077, 10.259899], [2.059055, 6.159703, 8.212931], [0.001141, 8.235928, 0.005775], [0.001141, 10.207835, 2.114843], [2.061418, 8.198636, 2.066052], [2.110209, 10.207835, 0.005775], [0.001141, 8.18629, 4.136388], [0.001141, 10.270902, 6.162975], [2.059055, 8.209659, 6.162975], [2.061418, 10.256627, 4.124042], [0.001141, 8.18629, 8.189562], [0.001141, 10.207835, 10.211107], [2.061418, 8.198636, 10.259899], [2.061418, 10.256627, 8.201908], [4.082116, 0.002503, 0.005775], [4.119408, 2.06278, 2.066052], [6.158341, 0.002503, 2.051777], [6.158341, 2.048505, 0.005775], [4.131754, 0.002503, 4.136388], [4.108385, 2.060417, 6.162975], [6.158341, 0.002503, 6.162975], [6.158341, 2.060417, 4.113019], [4.131754, 0.002503, 8.189562], [4.119408, 2.06278, 10.259899], [6.158341, 0.002503, 10.274174], [6.158341, 2.060417, 8.212931], [4.131754, 4.133116, 0.005775], [4.108385, 6.159703, 2.063689], [6.158341, 4.109747, 2.063689], [6.158341, 6.159703, 0.005775], [4.10862, 4.109982, 4.113254], [4.10856, 6.159703, 6.162975], [6.158341, 4.109922, 6.162975], [6.158341, 6.159703, 4.113194], [4.10862, 4.109982, 8.212696], [4.108385, 6.159703, 10.262261], [6.158341, 4.109747, 10.262261], [6.158341, 6.159703, 8.212756], [4.131754, 8.18629, 0.005775], [4.119408, 10.256627, 2.066052], [6.158341, 8.209659, 2.063689], [6.158341, 10.270902, 0.005775], [4.10862, 8.209424, 4.113254], [4.108385, 10.258989, 6.162975], [6.158341, 8.209484, 6.162975], [6.158341, 10.258989, 4.113019], [4.10862, 8.209424, 8.212696], [4.119408, 10.256627, 10.259899], [6.158341, 8.209659, 10.262261], [6.158341, 10.258989, 8.212931], [8.234566, 0.002503, 0.005775], [8.197274, 2.06278, 2.066052], [10.206473, 0.002503, 2.114843], [10.206473, 2.111571, 0.005775], [8.184928, 0.002503, 4.136388], [8.208297, 2.060417, 6.162975], [10.26954, 0.002503, 6.162975], [10.255265, 2.06278, 4.124042], [8.184928, 0.002503, 8.189562], [8.197274, 2.06278, 10.259899], [10.206473, 0.002503, 10.211107], [10.255265, 2.06278, 8.201908], [8.184928, 4.133116, 0.005775], [8.208297, 6.159703, 2.063689], [10.255265, 4.12077, 2.066052], [10.26954, 6.159703, 0.005775], [8.208062, 4.109982, 4.113254], [8.208122, 6.159703, 6.162975], [10.257627, 4.109747, 6.162975], [10.257627, 6.159703, 4.113019], [8.208062, 4.109982, 8.212696], [8.208297, 6.159703, 10.262261], [10.255265, 4.12077, 10.259899], [10.257627, 6.159703, 8.212931], [8.184928, 8.18629, 0.005775], [8.197274, 10.256627, 2.066052], [10.255265, 8.198636, 2.066052], [10.206473, 10.207835, 0.005775], [8.208062, 8.209424, 4.113254], [8.208297, 10.258989, 6.162975], [10.257627, 8.209659, 6.162975], [10.255265, 10.256627, 4.124042], [8.208062, 8.209424, 8.212696], [8.197274, 10.256627, 10.259899], [10.255265, 8.198636, 10.259899], [10.255265, 10.256627, 8.201908]]}}, {"cell": "clean Σ5(210) tilt boundary", "dft_version": "0.2.0", "k_mesh": [4, 4, 2], "energy_eV": -669141.2362920506, "stress_GPa": [[1.3057, 0.0132, -0.051], [0.0132, 1.2014, -0.0034], [-0.051, -0.0034, -0.1308]], "total_site_moment_bohr_magnetons": 0.0, "start_made_by": "relaxation in the learned potential PET-OMat", "start_angstrom": {"symbols": ["Ag", "Ag", "Ag", "Ag", "Ag", "Ag", "Ag", "Ag", "Ag", "Ag", "Ag", "Ag", "Ag", "Ag", "Ag", "Ag", "Ag", "Ag", "Ag", "Ag", "Ag", "Ag", "Ag", "Ag", "Ag", "Ag", "Ag", "Ag", "Ag", "Ag", "Ag", "Ag", "Ag", "Ag", "Ag", "Ag", "Ag", "Ag", "Ag", "Ag", "Ag", "Ag", "Ag", "Ag", "Ag", "Ag", "Ag", "Ag", "Ag", "Ag", "Ag", "Ag", "Ag", "Ag", "Ag", "Ag", "Ag", "Ag", "Ag", "Ag", "Ag", "Ag", "Ag", "Ag", "Ag", "Ag", "Ag", "Ag", "Ag", "Ag", "Ag", "Ag", "Ag", "Ag", "Ag", "Ag", "Ag", "Ag", "Ag", "Ag", "Ag", "Ag", "Ag", "Ag", "Ag", "Ag", "Ag", "Ag"], "cell": [[8.2096, 0.0, 0.0], [0.0, 9.178612, 0.0], [-2.086607, -0.99435, 21.018016]], "positions": [[4.089024, 8.256293, 16.627989], [6.142003, 0.903099, 17.234686], [4.088238, 2.681106, 18.264628], [4.086568, -0.025591, 19.234458], [6.138613, 1.785437, 20.091038], [6.138216, -0.969937, 21.029287], [2.067226, 1.858345, 0.949521], [4.119271, 3.669373, 1.806101], [4.117601, 0.962676, 2.775931], [2.063837, 2.740683, 3.805873], [2.064415, -0.023205, 4.41257], [4.09485, 1.889257, 15.314004], [6.152598, 3.696164, 14.006377], [2.047159, 0.931087, 13.394127], [4.10083, 2.707846, 12.372194], [4.102263, 0.012988, 11.399989], [2.05052, 1.821891, 10.520279], [4.103576, 3.630794, 9.64057], [4.10501, 0.935936, 8.668365], [6.158681, 2.712695, 7.646432], [2.053241, -0.052382, 7.034182], [4.11099, 1.754525, 5.726555], [6.141424, 3.666987, 16.627989], [-0.015197, 5.492405, 17.234686], [6.140638, 7.270412, 18.264628], [6.138968, 4.563715, 19.234458], [-0.018587, 6.374743, 20.091038], [-0.018984, 3.619369, 21.029287], [4.119626, 6.447651, 0.949521], [6.171671, 8.258678, 1.806101], [6.170001, 5.551982, 2.775931], [4.116237, 7.329989, 3.805873], [4.116815, 4.566101, 4.41257], [6.14725, 6.478562, 15.314004], [-0.004602, 8.28547, 14.006377], [4.099559, 5.520393, 13.394127], [6.15323, 7.297152, 12.372194], [6.154663, 4.602294, 11.399989], [4.10292, 6.411197, 10.520279], [6.155976, 8.2201, 9.64057], [6.15741, 5.525242, 8.668365], [0.001481, 7.302001, 7.646432], [4.105641, 4.536924, 7.034182], [6.16339, 6.343831, 5.726555], [-0.015776, 8.256293, 16.627989], [2.037203, 0.903099, 17.234686], [-0.016562, 2.681106, 18.264628], [-0.018232, -0.025591, 19.234458], [2.033813, 1.785437, 20.091038], [2.033416, -0.969937, 21.029287], [6.172026, 1.858345, 0.949521], [0.014471, 3.669373, 1.806101], [0.012801, 0.962676, 2.775931], [6.168637, 2.740683, 3.805873], [6.169215, -0.023205, 4.41257], [-0.00995, 1.889257, 15.314004], [2.047798, 3.696164, 14.006377], [6.151959, 0.931087, 13.394127], [-0.00397, 2.707846, 12.372194], [-0.002537, 0.012988, 11.399989], [6.15532, 1.821891, 10.520279], [-0.001224, 3.630794, 9.64057], [0.00021, 0.935936, 8.668365], [2.053881, 2.712695, 7.646432], [6.158041, -0.052382, 7.034182], [0.00619, 1.754525, 5.726555], [2.036624, 3.666987, 16.627989], [4.089603, 5.492405, 17.234686], [2.035838, 7.270412, 18.264628], [2.034168, 4.563715, 19.234458], [4.086213, 6.374743, 20.091038], [4.085816, 3.619369, 21.029287], [0.014826, 6.447651, 0.949521], [2.066871, 8.258678, 1.806101], [2.065201, 5.551982, 2.775931], [0.011437, 7.329989, 3.805873], [0.012015, 4.566101, 4.41257], [2.04245, 6.478562, 15.314004], [4.100198, 8.28547, 14.006377], [-0.005241, 5.520393, 13.394127], [2.04843, 7.297152, 12.372194], [2.049863, 4.602294, 11.399989], [-0.00188, 6.411197, 10.520279], [2.051176, 8.2201, 9.64057], [2.05261, 5.525242, 8.668365], [4.106281, 7.302001, 7.646432], [0.000841, 4.536924, 7.034182], [2.05859, 6.343831, 5.726555]]}, "relaxed_by_dft_angstrom": {"symbols": ["Ag", "Ag", "Ag", "Ag", "Ag", "Ag", "Ag", "Ag", "Ag", "Ag", "Ag", "Ag", "Ag", "Ag", "Ag", "Ag", "Ag", "Ag", "Ag", "Ag", "Ag", "Ag", "Ag", "Ag", "Ag", "Ag", "Ag", "Ag", "Ag", "Ag", "Ag", "Ag", "Ag", "Ag", "Ag", "Ag", "Ag", "Ag", "Ag", "Ag", "Ag", "Ag", "Ag", "Ag", "Ag", "Ag", "Ag", "Ag", "Ag", "Ag", "Ag", "Ag", "Ag", "Ag", "Ag", "Ag", "Ag", "Ag", "Ag", "Ag", "Ag", "Ag", "Ag", "Ag", "Ag", "Ag", "Ag", "Ag", "Ag", "Ag", "Ag", "Ag", "Ag", "Ag", "Ag", "Ag", "Ag", "Ag", "Ag", "Ag", "Ag", "Ag", "Ag", "Ag", "Ag", "Ag", "Ag", "Ag"], "cell": [[8.2096, 0.0, 0.0], [0.0, 9.178612, 0.0], [-2.086607, -0.99435, 21.018016]], "positions": [[4.089024, 8.256293, 16.627989], [6.142003, 0.903099, 17.234686], [4.088238, 2.681106, 18.264628], [4.086568, -0.025591, 19.234458], [6.138613, 1.785437, 20.091038], [6.138216, -0.969937, 21.029287], [2.067226, 1.858345, 0.949521], [4.119271, 3.669373, 1.806101], [4.117601, 0.962676, 2.775931], [2.063837, 2.740683, 3.805873], [2.064415, -0.023205, 4.41257], [4.09485, 1.889257, 15.314004], [6.152598, 3.696164, 14.006377], [2.047159, 0.931087, 13.394127], [4.10083, 2.707846, 12.372194], [4.102263, 0.012988, 11.399989], [2.05052, 1.821891, 10.520279], [4.103576, 3.630794, 9.64057], [4.10501, 0.935936, 8.668365], [6.158681, 2.712695, 7.646432], [2.053241, -0.052382, 7.034182], [4.11099, 1.754525, 5.726555], [6.141424, 3.666987, 16.627989], [-0.015197, 5.492405, 17.234686], [6.140638, 7.270412, 18.264628], [6.138968, 4.563715, 19.234458], [-0.018587, 6.374743, 20.091038], [-0.018984, 3.619369, 21.029287], [4.119626, 6.447651, 0.949521], [6.171671, 8.258679, 1.806101], [6.170001, 5.551982, 2.775931], [4.116237, 7.329989, 3.805873], [4.116815, 4.566101, 4.41257], [6.14725, 6.478563, 15.314004], [-0.004602, 8.28547, 14.006377], [4.099559, 5.520393, 13.394127], [6.15323, 7.297152, 12.372194], [6.154663, 4.602294, 11.399989], [4.10292, 6.411197, 10.520279], [6.155976, 8.2201, 9.64057], [6.15741, 5.525242, 8.668365], [0.001481, 7.302001, 7.646432], [4.105641, 4.536924, 7.034182], [6.16339, 6.343831, 5.726555], [-0.015776, 8.256293, 16.627989], [2.037203, 0.903099, 17.234686], [-0.016562, 2.681106, 18.264628], [-0.018232, -0.025591, 19.234458], [2.033813, 1.785437, 20.091038], [2.033416, -0.969937, 21.029287], [6.172026, 1.858345, 0.949521], [0.014471, 3.669373, 1.806101], [0.012801, 0.962676, 2.775931], [6.168637, 2.740683, 3.805873], [6.169215, -0.023205, 4.41257], [-0.00995, 1.889257, 15.314004], [2.047798, 3.696164, 14.006377], [6.151959, 0.931087, 13.394127], [-0.00397, 2.707846, 12.372194], [-0.002537, 0.012988, 11.399989], [6.15532, 1.821891, 10.520279], [-0.001224, 3.630794, 9.64057], [0.00021, 0.935936, 8.668365], [2.053881, 2.712695, 7.646432], [6.158041, -0.052382, 7.034182], [0.00619, 1.754525, 5.726555], [2.036624, 3.666987, 16.627989], [4.089603, 5.492405, 17.234686], [2.035838, 7.270412, 18.264628], [2.034168, 4.563715, 19.234458], [4.086213, 6.374743, 20.091038], [4.085816, 3.619369, 21.029287], [0.014826, 6.447651, 0.949521], [2.066871, 8.258679, 1.806101], [2.065201, 5.551982, 2.775931], [0.011437, 7.329989, 3.805873], [0.012015, 4.566101, 4.41257], [2.04245, 6.478563, 15.314004], [4.100198, 8.28547, 14.006377], [-0.005241, 5.520393, 13.394127], [2.04843, 7.297152, 12.372194], [2.049863, 4.602294, 11.399989], [-0.00188, 6.411197, 10.520279], [2.051176, 8.2201, 9.64057], [2.05261, 5.525242, 8.668365], [4.106281, 7.302001, 7.646432], [0.000841, 4.536924, 7.034182], [2.05859, 6.343831, 5.726555]]}}, {"cell": "Σ5(210) tilt boundary with one Ca", "site": "in place of one Ag, 0.6 Å from site 2, 15 neighbours at 2.94–3.50 Å and the next at 4.13", "energy_from_the_grain_eV": -0.7, "k_mesh": [4, 4, 2], "energy_eV": -663360.1340944984, "stress_GPa": [[0.6726, 0.016, -0.0433], [0.016, 0.2818, 0.2838], [-0.0433, 0.2838, -0.3712]], "total_site_moment_bohr_magnetons": 0.0, "start_made_by": "relaxation in the learned potential PET-OMat", "start_angstrom": {"symbols": ["Ag", "Ag", "Ag", "Ag", "Ag", "Ag", "Ag", "Ag", "Ag", "Ca", "Ag", "Ag", "Ag", "Ag", "Ag", "Ag", "Ag", "Ag", "Ag", "Ag", "Ag", "Ag", "Ag", "Ag", "Ag", "Ag", "Ag", "Ag", "Ag", "Ag", "Ag", "Ag", "Ag", "Ag", "Ag", "Ag", "Ag", "Ag", "Ag", "Ag", "Ag", "Ag", "Ag", "Ag", "Ag", "Ag", "Ag", "Ag", "Ag", "Ag", "Ag", "Ag", "Ag", "Ag", "Ag", "Ag", "Ag", "Ag", "Ag", "Ag", "Ag", "Ag", "Ag", "Ag", "Ag", "Ag", "Ag", "Ag", "Ag", "Ag", "Ag", "Ag", "Ag", "Ag", "Ag", "Ag", "Ag", "Ag", "Ag", "Ag", "Ag", "Ag", "Ag", "Ag", "Ag", "Ag", "Ag", "Ag"], "cell": [[8.2096, 0.0, 0.0], [0.0, 9.178612, 0.0], [-2.086607, -0.99435, 21.018016]], "positions": [[4.08669, 8.387323, 16.637182], [6.143372, 1.030109, 17.254389], [4.086997, 2.810848, 18.236703], [4.085828, 0.135542, 19.243972], [6.141995, 1.954654, 20.098753], [6.140197, -0.773066, 21.017973], [2.065196, 2.06914, 0.990103], [4.127997, 3.86227, 1.825445], [4.124134, 1.153062, 2.80026], [2.062982, 3.069667, 4.329447], [2.062552, 0.084881, 4.428674], [4.097533, 1.881095, 15.313158], [6.153523, 3.543847, 13.983912], [2.048224, 0.769393, 13.433183], [4.103293, 2.544074, 12.361183], [4.101679, -0.178296, 11.427302], [2.052317, 1.629623, 10.552872], [4.101404, 3.44405, 9.606], [4.097367, 0.708713, 8.729019], [6.159438, 2.516356, 7.728845], [2.054262, -0.281555, 7.040006], [4.193091, 1.477232, 5.874057], [6.140115, 3.783707, 16.595909], [-0.016753, 5.618902, 17.225847], [6.138344, 7.414333, 18.261205], [6.1536, 4.710693, 19.192979], [-0.019041, 6.547736, 20.063077], [-0.020095, 3.780063, 21.026228], [4.082762, 6.636258, 0.88309], [6.170113, 8.478564, 1.747928], [6.168747, 5.80329, 2.569144], [4.112073, 7.564885, 3.704164], [4.334501, 4.933772, 4.373404], [6.143951, 6.471101, 15.32255], [-0.005581, 8.125653, 14.02224], [4.098748, 5.359884, 13.420596], [6.153939, 7.114101, 12.391819], [6.156081, 4.423057, 11.373444], [4.101165, 6.207268, 10.528645], [6.156874, 7.996076, 9.677534], [6.157947, 5.308692, 8.619919], [0.024728, 7.06914, 7.694164], [4.083957, 4.270245, 6.929232], [6.165081, 6.461168, 5.79914], [-0.017639, 8.383562, 16.630738], [2.032861, 1.030929, 17.25228], [-0.017724, 2.821139, 18.251894], [-0.018495, 0.137636, 19.232773], [2.029064, 1.954579, 20.098619], [2.029213, -0.772565, 21.018569], [6.170255, 2.0647, 0.970945], [0.002612, 3.862833, 1.824676], [0.00375, 1.153173, 2.799957], [6.167167, 2.855298, 3.940439], [6.167507, 0.060046, 4.433414], [-0.011213, 1.882427, 15.314494], [2.049399, 3.538385, 13.987402], [6.153469, 0.771861, 13.426676], [-0.00319, 2.544094, 12.361432], [0.001124, -0.178062, 11.425195], [6.156614, 1.628146, 10.547039], [0.004576, 3.444778, 9.607178], [0.010654, 0.709696, 8.728742], [2.054615, 2.468753, 7.679842], [6.160515, -0.258786, 7.098942], [-0.076764, 1.480111, 5.873891], [2.033884, 3.785188, 16.597991], [4.088346, 5.616007, 17.241239], [2.035772, 7.414701, 18.261615], [2.018636, 4.710588, 19.19317], [4.085669, 6.535013, 20.069704], [4.084745, 3.785465, 20.946847], [0.049061, 6.636442, 0.883033], [2.065135, 8.493203, 1.771145], [2.064513, 5.764298, 2.76989], [0.013928, 7.564486, 3.704568], [-0.209367, 4.933283, 4.372868], [2.04641, 6.473106, 15.323324], [4.10254, 8.126965, 14.026759], [-0.00146, 5.359737, 13.423367], [2.050478, 7.120648, 12.388979], [2.051715, 4.422436, 11.379481], [0.003212, 6.207528, 10.530198], [2.053358, 8.002001, 9.655745], [2.054032, 5.293575, 8.628787], [4.085621, 7.069327, 7.690596], [0.023354, 4.271074, 6.929976], [2.058959, 6.235938, 5.700749]]}, "relaxed_by_dft_angstrom": {"symbols": ["Ag", "Ag", "Ag", "Ag", "Ag", "Ag", "Ag", "Ag", "Ag", "Ca", "Ag", "Ag", "Ag", "Ag", "Ag", "Ag", "Ag", "Ag", "Ag", "Ag", "Ag", "Ag", "Ag", "Ag", "Ag", "Ag", "Ag", "Ag", "Ag", "Ag", "Ag", "Ag", "Ag", "Ag", "Ag", "Ag", "Ag", "Ag", "Ag", "Ag", "Ag", "Ag", "Ag", "Ag", "Ag", "Ag", "Ag", "Ag", "Ag", "Ag", "Ag", "Ag", "Ag", "Ag", "Ag", "Ag", "Ag", "Ag", "Ag", "Ag", "Ag", "Ag", "Ag", "Ag", "Ag", "Ag", "Ag", "Ag", "Ag", "Ag", "Ag", "Ag", "Ag", "Ag", "Ag", "Ag", "Ag", "Ag", "Ag", "Ag", "Ag", "Ag", "Ag", "Ag", "Ag", "Ag", "Ag", "Ag"], "cell": [[8.2096, 0.0, 0.0], [0.0, 9.178612, 0.0], [-2.086607, -0.99435, 21.018016]], "positions": [[4.085897, 8.389403, 16.625492], [6.142693, 1.029996, 17.245881], [4.087673, 2.813854, 18.231526], [4.085569, 0.134466, 19.239506], [6.142548, 1.953956, 20.092523], [6.140274, -0.771988, 21.017128], [2.065805, 2.070533, 0.990932], [4.124281, 3.862857, 1.825359], [4.127614, 1.164214, 2.80018], [2.061658, 3.076538, 4.345848], [2.06329, 0.09762, 4.421837], [4.096913, 1.867757, 15.312987], [6.153661, 3.528104, 13.98291], [2.048726, 0.751603, 13.449562], [4.102564, 2.533887, 12.363943], [4.099981, -0.179004, 11.427506], [2.05187, 1.62936, 10.555626], [4.101097, 3.445088, 9.611556], [4.095256, 0.710179, 8.72717], [6.158807, 2.52339, 7.734721], [2.053281, -0.273679, 7.02715], [4.199802, 1.489282, 5.877102], [6.140702, 3.7865, 16.588158], [-0.017109, 5.618999, 17.218479], [6.136406, 7.416649, 18.250922], [6.152162, 4.711047, 19.19156], [-0.019918, 6.551808, 20.058405], [-0.020461, 3.781898, 21.024512], [4.082304, 6.637923, 0.883911], [6.170375, 8.478595, 1.750644], [6.169199, 5.80396, 2.56945], [4.112939, 7.573606, 3.713296], [4.333315, 4.940036, 4.371804], [6.142161, 6.455442, 15.319874], [-0.005172, 8.105878, 14.022307], [4.099338, 5.342593, 13.430134], [6.154898, 7.104193, 12.391641], [6.156182, 4.419425, 11.370032], [4.10083, 6.207171, 10.533514], [6.157504, 7.996818, 9.680374], [6.158204, 5.313224, 8.618713], [0.027981, 7.076087, 7.691393], [4.089004, 4.27648, 6.923888], [6.164082, 6.458161, 5.807768], [-0.016756, 8.388152, 16.622484], [2.0325, 1.030872, 17.246644], [-0.019527, 2.826212, 18.246888], [-0.018754, 0.139492, 19.231063], [2.028438, 1.954671, 20.091128], [2.028821, -0.771767, 21.017334], [6.170336, 2.066971, 0.967958], [0.006269, 3.863376, 1.826551], [0.000149, 1.163881, 2.800291], [6.168439, 2.868766, 3.955756], [6.167902, 0.064532, 4.434709], [-0.012648, 1.873611, 15.314395], [2.050134, 3.522297, 13.989425], [6.15485, 0.753751, 13.439618], [-0.002509, 2.534189, 12.363447], [0.001724, -0.179755, 11.426705], [6.15654, 1.625589, 10.549824], [0.005319, 3.446385, 9.612739], [0.011656, 0.711986, 8.728444], [2.054609, 2.480805, 7.680673], [6.161062, -0.255525, 7.095062], [-0.082152, 1.493546, 5.877609], [2.033682, 3.785851, 16.593575], [4.088433, 5.614401, 17.236416], [2.036209, 7.415654, 18.251635], [2.02028, 4.711834, 19.194305], [4.085954, 6.537058, 20.068304], [4.085316, 3.784434, 20.950223], [0.048699, 6.637451, 0.882825], [2.064905, 8.48996, 1.771186], [2.063544, 5.771393, 2.772806], [0.015535, 7.57342, 3.714944], [-0.208549, 4.941287, 4.373335], [2.04706, 6.457404, 15.319375], [4.103673, 8.107875, 14.023797], [6.8e-05, 5.342206, 13.43318], [2.049728, 7.113491, 12.387985], [2.0507, 4.418969, 11.380693], [0.002742, 6.207549, 10.532721], [2.053013, 8.003716, 9.654486], [2.054179, 5.29319, 8.629487], [4.082105, 7.077432, 7.692796], [0.019432, 4.276014, 6.925217], [2.060938, 6.254757, 5.704602]]}}, {"cell": "Σ5(210) tilt boundary with one Ca", "site": "in place of one Ag, 0.0 Å from site 3, 12 neighbours at 3.09–3.19 Å and the next at 3.98", "energy_from_the_grain_eV": -0.671, "k_mesh": [4, 4, 2], "energy_eV": -663360.0731702035, "stress_GPa": [[0.6878, 0.018, -0.0458], [0.018, 0.6246, -0.0178], [-0.0458, -0.0178, -0.9913]], "total_site_moment_bohr_magnetons": 0.0, "start_made_by": "relaxation in the learned potential PET-OMat", "start_angstrom": {"symbols": ["Ag", "Ag", "Ag", "Ag", "Ag", "Ag", "Ag", "Ag", "Ag", "Ag", "Ag", "Ag", "Ag", "Ag", "Ag", "Ag", "Ag", "Ag", "Ag", "Ag", "Ag", "Ag", "Ag", "Ag", "Ag", "Ag", "Ag", "Ag", "Ag", "Ag", "Ag", "Ag", "Ag", "Ag", "Ag", "Ag", "Ag", "Ag", "Ag", "Ag", "Ag", "Ag", "Ag", "Ag", "Ag", "Ag", "Ag", "Ag", "Ag", "Ag", "Ag", "Ag", "Ag", "Ag", "Ag", "Ca", "Ag", "Ag", "Ag", "Ag", "Ag", "Ag", "Ag", "Ag", "Ag", "Ag", "Ag", "Ag", "Ag", "Ag", "Ag", "Ag", "Ag", "Ag", "Ag", "Ag", "Ag", "Ag", "Ag", "Ag", "Ag", "Ag", "Ag", "Ag", "Ag", "Ag", "Ag", "Ag"], "cell": [[8.2096, 0.0, 0.0], [0.0, 9.178612, 0.0], [-2.086607, -0.99435, 21.018016]], "positions": [[4.088372, 8.278359, 16.633832], [6.104522, 0.891574, 17.3903], [4.088659, 2.681288, 18.366723], [4.087366, -0.056995, 19.299874], [6.144073, 1.792613, 20.158452], [6.150182, -0.972088, 21.053147], [2.067545, 1.861986, 0.976879], [4.118853, 3.679049, 1.838411], [4.116642, 0.971947, 2.789575], [2.064606, 2.756875, 3.826542], [2.064465, -0.006793, 4.41655], [4.09648, 1.831483, 15.318233], [6.044029, 3.702103, 13.99352], [2.080805, 0.914757, 13.246608], [4.100546, 2.697717, 12.287734], [4.101757, -0.019973, 11.336631], [2.045399, 1.828056, 10.455697], [4.103225, 3.63836, 9.611812], [4.104378, 0.944028, 8.641001], [6.15988, 2.725013, 7.611237], [2.053609, -0.047079, 7.030103], [4.111297, 1.759311, 5.721902], [6.031922, 3.681294, 16.655387], [-0.015896, 5.418727, 17.212304], [6.148749, 7.264843, 18.287522], [6.142795, 4.569479, 19.266496], [-0.017887, 6.375781, 20.101435], [-0.018621, 3.638845, 21.086848], [4.117592, 6.457556, 0.977794], [6.171339, 8.26711, 1.819935], [6.169221, 5.571649, 2.797732], [4.116966, 7.347494, 3.829518], [4.119431, 4.582768, 4.423748], [6.132375, 6.457289, 15.317612], [-0.004556, 8.220833, 13.991824], [4.098704, 5.577314, 13.336746], [6.160739, 7.285553, 12.356904], [6.15635, 4.601172, 11.384993], [4.103242, 6.404112, 10.495298], [6.174533, 8.215308, 9.625605], [6.162172, 5.531039, 8.659307], [0.000344, 7.310962, 7.633706], [4.103879, 4.555203, 7.033109], [6.161001, 6.355905, 5.73129], [-0.015814, 8.198222, 16.645194], [2.073351, 0.891981, 17.390503], [-0.016078, 2.721819, 18.334121], [-0.017012, -0.017142, 19.245794], [2.029888, 1.792967, 20.15865], [2.022319, -0.971699, 21.053475], [6.171545, 1.862173, 0.984891], [0.014989, 3.678213, 1.835361], [0.014266, 0.972677, 2.789121], [6.168034, 2.755043, 3.825814], [6.169875, -0.008178, 4.415099], [-0.011177, 1.91921, 15.325025], [2.15435, 3.700331, 13.996058], [6.118742, 0.914784, 13.244534], [-0.003701, 2.742262, 12.318261], [-0.002616, 0.021172, 11.395399], [6.160147, 1.828287, 10.455892], [-0.000866, 3.643048, 9.600975], [-0.000476, 0.939976, 8.646597], [2.05136, 2.724496, 7.610461], [6.155827, -0.046971, 7.029535], [0.005914, 1.759113, 5.721066], [2.146977, 3.681904, 16.65748], [4.089443, 5.558946, 17.305367], [2.02822, 7.264547, 18.287863], [2.031472, 4.569242, 19.266611], [4.087149, 6.368026, 20.124887], [4.085621, 3.632464, 21.076145], [0.016963, 6.457058, 0.978406], [2.066816, 8.263409, 1.823232], [2.067276, 5.572819, 2.807123], [0.011178, 7.34755, 3.827384], [0.01027, 4.582503, 4.414436], [2.056391, 6.456852, 15.317923], [4.100859, 8.301987, 14.000933], [-0.00548, 5.43956, 13.434214], [2.041575, 7.285787, 12.356734], [2.047951, 4.600964, 11.38562], [-0.001972, 6.404549, 10.527426], [2.031967, 8.214826, 9.625698], [2.04627, 5.531622, 8.659515], [4.105513, 7.311865, 7.647112], [-0.000238, 4.555193, 7.020193], [2.060072, 6.356014, 5.733842]]}, "relaxed_by_dft_angstrom": {"symbols": ["Ag", "Ag", "Ag", "Ag", "Ag", "Ag", "Ag", "Ag", "Ag", "Ag", "Ag", "Ag", "Ag", "Ag", "Ag", "Ag", "Ag", "Ag", "Ag", "Ag", "Ag", "Ag", "Ag", "Ag", "Ag", "Ag", "Ag", "Ag", "Ag", "Ag", "Ag", "Ag", "Ag", "Ag", "Ag", "Ag", "Ag", "Ag", "Ag", "Ag", "Ag", "Ag", "Ag", "Ag", "Ag", "Ag", "Ag", "Ag", "Ag", "Ag", "Ag", "Ag", "Ag", "Ag", "Ag", "Ca", "Ag", "Ag", "Ag", "Ag", "Ag", "Ag", "Ag", "Ag", "Ag", "Ag", "Ag", "Ag", "Ag", "Ag", "Ag", "Ag", "Ag", "Ag", "Ag", "Ag", "Ag", "Ag", "Ag", "Ag", "Ag", "Ag", "Ag", "Ag", "Ag", "Ag", "Ag", "Ag"], "cell": [[8.2096, 0.0, 0.0], [0.0, 9.178612, 0.0], [-2.086607, -0.99435, 21.018016]], "positions": [[4.088372, 8.278359, 16.633832], [6.104522, 0.891574, 17.3903], [4.088659, 2.681288, 18.366723], [4.087366, -0.056995, 19.299874], [6.144073, 1.792613, 20.158452], [6.150182, -0.972088, 21.053147], [2.067545, 1.861986, 0.976879], [4.118853, 3.679049, 1.838411], [4.116642, 0.971947, 2.789575], [2.064606, 2.756875, 3.826542], [2.064465, -0.006793, 4.41655], [4.09648, 1.831483, 15.318233], [6.044029, 3.702103, 13.99352], [2.080805, 0.914757, 13.246608], [4.100546, 2.697717, 12.287734], [4.101757, -0.019973, 11.336631], [2.045399, 1.828056, 10.455697], [4.103225, 3.63836, 9.611812], [4.104378, 0.944028, 8.641001], [6.15988, 2.725013, 7.611237], [2.053609, -0.047079, 7.030103], [4.111297, 1.759311, 5.721902], [6.031922, 3.681294, 16.655387], [-0.015896, 5.418727, 17.212304], [6.148749, 7.264843, 18.287522], [6.142795, 4.569479, 19.266496], [-0.017887, 6.375781, 20.101435], [-0.018621, 3.638845, 21.086848], [4.117592, 6.457556, 0.977794], [6.171339, 8.26711, 1.819935], [6.169221, 5.571649, 2.797732], [4.116966, 7.347494, 3.829518], [4.119431, 4.582768, 4.423748], [6.132375, 6.457289, 15.317612], [-0.004556, 8.220833, 13.991824], [4.098704, 5.577314, 13.336746], [6.160739, 7.285553, 12.356904], [6.15635, 4.601172, 11.384993], [4.103242, 6.404112, 10.495298], [6.174533, 8.215308, 9.625605], [6.162172, 5.531039, 8.659307], [0.000344, 7.310962, 7.633706], [4.103879, 4.555203, 7.033109], [6.161001, 6.355905, 5.73129], [-0.015814, 8.198222, 16.645194], [2.073351, 0.891981, 17.390503], [-0.016078, 2.721819, 18.334121], [-0.017012, -0.017142, 19.245794], [2.029888, 1.792967, 20.15865], [2.022319, -0.971699, 21.053475], [6.171545, 1.862173, 0.984891], [0.014989, 3.678213, 1.835361], [0.014266, 0.972677, 2.789121], [6.168034, 2.755043, 3.825814], [6.169875, -0.008178, 4.415099], [-0.011177, 1.91921, 15.325025], [2.15435, 3.700331, 13.996058], [6.118742, 0.914784, 13.244534], [-0.003701, 2.742262, 12.318261], [-0.002616, 0.021172, 11.395399], [6.160147, 1.828287, 10.455892], [-0.000866, 3.643048, 9.600975], [-0.000476, 0.939976, 8.646597], [2.05136, 2.724496, 7.610461], [6.155827, -0.046971, 7.029535], [0.005914, 1.759113, 5.721066], [2.146977, 3.681904, 16.65748], [4.089443, 5.558946, 17.305367], [2.02822, 7.264547, 18.287863], [2.031472, 4.569242, 19.266611], [4.087149, 6.368026, 20.124887], [4.085621, 3.632464, 21.076145], [0.016963, 6.457058, 0.978406], [2.066816, 8.263409, 1.823232], [2.067276, 5.572819, 2.807123], [0.011178, 7.34755, 3.827384], [0.01027, 4.582503, 4.414436], [2.056391, 6.456852, 15.317923], [4.100859, 8.301987, 14.000933], [-0.00548, 5.43956, 13.434214], [2.041575, 7.285787, 12.356734], [2.047951, 4.600964, 11.38562], [-0.001972, 6.404549, 10.527426], [2.031967, 8.214826, 9.625698], [2.04627, 5.531622, 8.659515], [4.105513, 7.311865, 7.647112], [-0.000238, 4.555193, 7.020193], [2.060072, 6.356014, 5.733842]]}}, {"cell": "Σ5(210) tilt boundary with one Ca", "site": "in place of one Ag, 0.5 Å from site 1, with like sites only 2.62 Å apart, 10 neighbours at 2.70–3.27 Å and the next at 3.58", "energy_from_the_grain_eV": -0.151, "k_mesh": [4, 4, 2], "energy_eV": -663359.5759283885, "stress_GPa": [[0.7153, 0.0076, -0.0378], [0.0076, 0.3296, -0.2383], [-0.0378, -0.2383, -0.627]], "total_site_moment_bohr_magnetons": 0.0, "start_made_by": "relaxation in the learned potential PET-OMat", "start_angstrom": {"symbols": ["Ag", "Ag", "Ag", "Ag", "Ag", "Ag", "Ag", "Ag", "Ag", "Ag", "Ag", "Ag", "Ag", "Ag", "Ag", "Ag", "Ag", "Ag", "Ag", "Ag", "Ag", "Ag", "Ag", "Ag", "Ag", "Ag", "Ag", "Ag", "Ag", "Ag", "Ag", "Ag", "Ag", "Ag", "Ag", "Ag", "Ag", "Ag", "Ag", "Ag", "Ag", "Ag", "Ag", "Ag", "Ca", "Ag", "Ag", "Ag", "Ag", "Ag", "Ag", "Ag", "Ag", "Ag", "Ag", "Ag", "Ag", "Ag", "Ag", "Ag", "Ag", "Ag", "Ag", "Ag", "Ag", "Ag", "Ag", "Ag", "Ag", "Ag", "Ag", "Ag", "Ag", "Ag", "Ag", "Ag", "Ag", "Ag", "Ag", "Ag", "Ag", "Ag", "Ag", "Ag", "Ag", "Ag", "Ag", "Ag"], "cell": [[8.2096, 0.0, 0.0], [0.0, 9.178612, 0.0], [-2.086607, -0.99435, 21.018016]], "positions": [[4.090089, 8.399279, 16.625307], [6.018039, 1.154071, 17.384881], [4.086747, 2.960514, 18.391861], [4.085407, 0.12627, 19.271232], [6.146862, 1.959036, 20.152277], [6.140355, -0.812436, 21.039728], [2.06712, 2.010338, 0.994206], [4.115652, 3.813284, 1.842358], [4.118267, 1.090993, 2.783654], [2.063526, 2.865122, 3.864051], [2.065848, 0.098859, 4.407777], [4.098272, 1.789849, 15.308057], [6.01868, 3.469991, 13.998229], [1.901898, 0.690209, 13.534955], [4.100269, 2.412941, 12.343045], [4.103215, -0.188306, 11.345274], [2.049003, 1.632939, 10.518183], [4.10303, 3.438252, 9.638344], [4.103805, 0.770603, 8.648074], [6.154211, 2.56158, 7.655563], [2.050285, -0.198361, 7.010043], [4.113905, 1.722346, 5.734192], [6.081263, 3.856427, 16.628858], [-0.016922, 5.652546, 17.213111], [6.164143, 7.451584, 18.262519], [6.1709, 4.746344, 19.255795], [-0.01792, 6.551552, 20.08883], [-0.018442, 3.783437, 21.055626], [4.109845, 6.600659, 0.980504], [6.170827, 8.395889, 1.811094], [6.16867, 5.692334, 2.808532], [4.114455, 7.450572, 3.858722], [4.118414, 4.683498, 4.443001], [6.078174, 6.402126, 15.250511], [-0.005632, 7.78983, 13.741171], [4.098337, 5.348564, 13.333118], [6.056855, 7.097957, 12.289097], [6.15452, 4.395706, 11.396294], [4.102652, 6.207767, 10.442415], [6.172037, 8.045714, 9.59795], [6.174835, 5.354678, 8.6706], [0.001154, 7.146663, 7.645576], [4.104293, 4.39219, 7.050032], [6.16656, 6.304565, 5.744716], [-0.020365, 8.647487, 16.312443], [2.157568, 1.155115, 17.376377], [-0.015416, 2.829663, 18.265164], [-0.017674, 0.136041, 19.241798], [2.025914, 1.958571, 20.150355], [2.03095, -0.81231, 21.03917], [6.170901, 2.00938, 0.978276], [0.017649, 3.813082, 1.839558], [0.01195, 1.09105, 2.783608], [6.168833, 2.86358, 3.848942], [6.167914, 0.095418, 4.407707], [-0.008168, 2.35586, 15.368332], [2.180766, 3.468622, 14.001112], [6.297312, 0.693099, 13.526208], [-0.002389, 2.511065, 12.383593], [-0.000884, -0.139161, 11.338676], [6.157629, 1.632858, 10.51875], [-0.000406, 3.453616, 9.64518], [0.000326, 0.788593, 8.637147], [2.057377, 2.560915, 7.652039], [6.158838, -0.19734, 7.010952], [0.004544, 1.718654, 5.730156], [2.097295, 3.862985, 16.629741], [4.090724, 5.689656, 17.310457], [2.011231, 7.452385, 18.25803], [2.003301, 4.747936, 19.255437], [4.086455, 6.527244, 20.122228], [4.084724, 3.797853, 21.090836], [0.024255, 6.600164, 0.980323], [2.067239, 8.395669, 1.810246], [2.067266, 5.685447, 2.806655], [0.013498, 7.453794, 3.851821], [0.010152, 4.686728, 4.433498], [2.113093, 6.412446, 15.253467], [4.102747, 8.175905, 13.992246], [-0.004341, 5.123741, 13.484287], [2.145529, 7.101052, 12.290103], [2.049999, 4.396279, 11.39739], [-0.001176, 6.229877, 10.565536], [2.036002, 8.04506, 9.597364], [2.033771, 5.354516, 8.669304], [4.105814, 7.153143, 7.635323], [-0.00147, 4.374342, 7.035692], [2.055434, 6.303243, 5.744985]]}, "relaxed_by_dft_angstrom": {"symbols": ["Ag", "Ag", "Ag", "Ag", "Ag", "Ag", "Ag", "Ag", "Ag", "Ag", "Ag", "Ag", "Ag", "Ag", "Ag", "Ag", "Ag", "Ag", "Ag", "Ag", "Ag", "Ag", "Ag", "Ag", "Ag", "Ag", "Ag", "Ag", "Ag", "Ag", "Ag", "Ag", "Ag", "Ag", "Ag", "Ag", "Ag", "Ag", "Ag", "Ag", "Ag", "Ag", "Ag", "Ag", "Ca", "Ag", "Ag", "Ag", "Ag", "Ag", "Ag", "Ag", "Ag", "Ag", "Ag", "Ag", "Ag", "Ag", "Ag", "Ag", "Ag", "Ag", "Ag", "Ag", "Ag", "Ag", "Ag", "Ag", "Ag", "Ag", "Ag", "Ag", "Ag", "Ag", "Ag", "Ag", "Ag", "Ag", "Ag", "Ag", "Ag", "Ag", "Ag", "Ag", "Ag", "Ag", "Ag", "Ag"], "cell": [[8.2096, 0.0, 0.0], [0.0, 9.178612, 0.0], [-2.086607, -0.99435, 21.018016]], "positions": [[4.086975, 8.396057, 16.627314], [6.021991, 1.144668, 17.381512], [4.086358, 2.956002, 18.385039], [4.084938, 0.123029, 19.274969], [6.147745, 1.954662, 20.149989], [6.14068, -0.812481, 21.046015], [2.066284, 2.00945, 0.998974], [4.115112, 3.815243, 1.843714], [4.117943, 1.1029, 2.787017], [2.063251, 2.884909, 3.880202], [2.06571, 0.115471, 4.407918], [4.100123, 1.778294, 15.309602], [6.013906, 3.460204, 14.000891], [1.908633, 0.682072, 13.536739], [4.10098, 2.41654, 12.33053], [4.102438, -0.186293, 11.348743], [2.047013, 1.629503, 10.51238], [4.103982, 3.439407, 9.634471], [4.104357, 0.768842, 8.64201], [6.153976, 2.560866, 7.649959], [2.05189, -0.200932, 7.003222], [4.113186, 1.737746, 5.732593], [6.086253, 3.853534, 16.624317], [-0.01698, 5.651888, 17.216993], [6.165199, 7.449244, 18.257516], [6.168922, 4.740583, 19.256624], [-0.018904, 6.549068, 20.091962], [-0.01863, 3.781274, 21.055152], [4.111215, 6.600163, 0.984351], [6.170247, 8.398687, 1.810534], [6.168153, 5.703939, 2.809387], [4.114613, 7.468621, 3.872205], [4.119941, 4.701309, 4.44017], [6.079386, 6.388052, 15.253678], [-0.00416, 7.784515, 13.747356], [4.099779, 5.34238, 13.335683], [6.057331, 7.096648, 12.288221], [6.154928, 4.39359, 11.394803], [4.102634, 6.205143, 10.440462], [6.173011, 8.04652, 9.600753], [6.175455, 5.35249, 8.6648], [0.000447, 7.148722, 7.645266], [4.104509, 4.39249, 7.039702], [6.165581, 6.321042, 5.744102], [-0.019594, 8.642914, 16.306868], [2.154061, 1.148441, 17.371573], [-0.016018, 2.824791, 18.258306], [-0.018964, 0.129396, 19.24024], [2.023814, 1.9542, 20.14981], [2.029427, -0.811871, 21.044016], [6.171409, 2.013301, 0.986256], [0.017601, 3.815, 1.840891], [0.012706, 1.102618, 2.787522], [6.170271, 2.88341, 3.865515], [6.167899, 0.114605, 4.406025], [-0.00829, 2.338993, 15.3615], [2.187954, 3.458495, 14.002648], [6.292736, 0.683793, 13.523997], [-0.002036, 2.506091, 12.384389], [-0.000763, -0.143083, 11.341046], [6.159328, 1.629483, 10.512499], [-0.001076, 3.451007, 9.644366], [-0.000698, 0.782946, 8.628589], [2.057138, 2.561518, 7.649146], [6.157126, -0.201194, 7.001668], [0.005734, 1.729764, 5.732731], [2.09188, 3.860534, 16.623822], [4.090317, 5.683512, 17.305321], [2.008164, 7.449096, 18.256096], [2.004025, 4.741625, 19.256824], [4.086159, 6.524236, 20.121549], [4.084529, 3.793032, 21.091191], [0.022013, 6.599332, 0.984831], [2.067218, 8.39607, 1.813214], [2.067138, 5.694023, 2.807754], [0.014252, 7.473499, 3.865067], [0.008689, 4.707097, 4.432337], [2.111571, 6.392737, 15.253189], [4.103134, 8.16599, 13.999019], [-0.003232, 5.113301, 13.499443], [2.146358, 7.098853, 12.289205], [2.050061, 4.393138, 11.394955], [-0.001618, 6.226739, 10.564333], [2.035381, 8.046266, 9.601484], [2.032588, 5.352175, 8.663754], [4.106105, 7.15509, 7.639116], [-0.000561, 4.373913, 7.02724], [2.057873, 6.320361, 5.742687]]}}, {"cell": "clean Σ9(221) tilt boundary", "dft_version": "0.2.0", "k_mesh": [4, 4, 2], "energy_eV": -729973.9654584253, "stress_GPa": [[0.9094, 0.0, -0.0], [0.0, -0.1898, 0.0012], [-0.0, 0.0012, -0.1653]], "total_site_moment_bohr_magnetons": 0.0, "start_made_by": "relaxation in the learned potential PET-OMat", "start_angstrom": {"symbols": ["Ag", "Ag", "Ag", "Ag", "Ag", "Ag", "Ag", "Ag", "Ag", "Ag", "Ag", "Ag", "Ag", "Ag", "Ag", "Ag", "Ag", "Ag", "Ag", "Ag", "Ag", "Ag", "Ag", "Ag", "Ag", "Ag", "Ag", "Ag", "Ag", "Ag", "Ag", "Ag", "Ag", "Ag", "Ag", "Ag", "Ag", "Ag", "Ag", "Ag", "Ag", "Ag", "Ag", "Ag", "Ag", "Ag", "Ag", "Ag", "Ag", "Ag", "Ag", "Ag", "Ag", "Ag", "Ag", "Ag", "Ag", "Ag", "Ag", "Ag", "Ag", "Ag", "Ag", "Ag", "Ag", "Ag", "Ag", "Ag", "Ag", "Ag", "Ag", "Ag", "Ag", "Ag", "Ag", "Ag", "Ag", "Ag", "Ag", "Ag", "Ag", "Ag", "Ag", "Ag", "Ag", "Ag", "Ag", "Ag", "Ag", "Ag", "Ag", "Ag", "Ag", "Ag", "Ag", "Ag"], "cell": [[8.707596, 0.0, -0.0], [-0.0, 8.707596, -0.0], [0.0, -0.87076, 22.539511]], "positions": [[0.721107, 5.164327, 16.982692], [2.172373, 0.85327, 18.207372], [0.721107, 3.188183, 18.85959], [2.172373, 5.669962, 19.395938], [0.721107, -0.659623, 20.12996], [2.172373, 1.745143, 20.911504], [0.721107, 4.210205, 21.51801], [2.172373, 6.636723, 22.15543], [0.721107, 1.18628, 0.41057], [2.172373, 3.612797, 1.04799], [0.721107, 6.07786, 1.654497], [2.172373, 8.482626, 2.43604], [0.721107, 2.153041, 3.170062], [2.172373, 4.634819, 3.706411], [0.721107, 6.969732, 4.358628], [2.172373, 2.658675, 5.583309], [2.172373, 7.520952, 16.382705], [0.721107, 1.277627, 15.784224], [2.172373, 3.648886, 15.05628], [0.721107, 6.07953, 14.312937], [2.172373, -0.187838, 13.683051], [0.721107, 2.218915, 13.018023], [2.172373, 4.634779, 12.289835], [0.721107, 7.057175, 11.613167], [2.172373, 0.765828, 10.952833], [0.721107, 3.188224, 10.276165], [2.172373, 5.604088, 9.547977], [0.721107, 8.010841, 8.882949], [2.172373, 1.743473, 8.253064], [0.721107, 4.174116, 7.50972], [2.172373, 6.545376, 6.781776], [0.721107, 0.302051, 6.183296], [3.623639, 5.164327, 16.982692], [5.074905, 0.85327, 18.207372], [3.623639, 3.188183, 18.85959], [5.074905, 5.669962, 19.395938], [3.623639, -0.659623, 20.12996], [5.074905, 1.745143, 20.911504], [3.623639, 4.210205, 21.51801], [5.074905, 6.636723, 22.15543], [3.623639, 1.18628, 0.41057], [5.074905, 3.612797, 1.04799], [3.623639, 6.07786, 1.654497], [5.074905, 8.482626, 2.43604], [3.623639, 2.153041, 3.170062], [5.074905, 4.634819, 3.706411], [3.623639, 6.969732, 4.358628], [5.074905, 2.658675, 5.583309], [5.074905, 7.520952, 16.382705], [3.623639, 1.277627, 15.784224], [5.074905, 3.648886, 15.05628], [3.623639, 6.07953, 14.312937], [5.074905, -0.187838, 13.683051], [3.623639, 2.218915, 13.018023], [5.074905, 4.634779, 12.289835], [3.623639, 7.057175, 11.613167], [5.074905, 0.765828, 10.952833], [3.623639, 3.188224, 10.276165], [5.074905, 5.604088, 9.547977], [3.623639, 8.010841, 8.882949], [5.074905, 1.743473, 8.253064], [3.623639, 4.174116, 7.50972], [5.074905, 6.545376, 6.781776], [3.623639, 0.302051, 6.183296], [6.526171, 5.164327, 16.982692], [7.977437, 0.85327, 18.207372], [6.526171, 3.188183, 18.85959], [7.977437, 5.669962, 19.395938], [6.526171, -0.659623, 20.12996], [7.977437, 1.745143, 20.911504], [6.526171, 4.210205, 21.51801], [7.977437, 6.636723, 22.15543], [6.526171, 1.18628, 0.41057], [7.977437, 3.612797, 1.04799], [6.526171, 6.07786, 1.654497], [7.977437, 8.482626, 2.43604], [6.526171, 2.153041, 3.170062], [7.977437, 4.634819, 3.706411], [6.526171, 6.969732, 4.358628], [7.977437, 2.658675, 5.583309], [7.977437, 7.520952, 16.382705], [6.526171, 1.277627, 15.784224], [7.977437, 3.648886, 15.05628], [6.526171, 6.07953, 14.312937], [7.977437, -0.187838, 13.683051], [6.526171, 2.218915, 13.018023], [7.977437, 4.634779, 12.289835], [6.526171, 7.057175, 11.613167], [7.977437, 0.765828, 10.952833], [6.526171, 3.188224, 10.276165], [7.977437, 5.604088, 9.547977], [6.526171, 8.010841, 8.882949], [7.977437, 1.743473, 8.253064], [6.526171, 4.174116, 7.50972], [7.977437, 6.545376, 6.781776], [6.526171, 0.302051, 6.183296]]}, "relaxed_by_dft_angstrom": {"symbols": ["Ag", "Ag", "Ag", "Ag", "Ag", "Ag", "Ag", "Ag", "Ag", "Ag", "Ag", "Ag", "Ag", "Ag", "Ag", "Ag", "Ag", "Ag", "Ag", "Ag", "Ag", "Ag", "Ag", "Ag", "Ag", "Ag", "Ag", "Ag", "Ag", "Ag", "Ag", "Ag", "Ag", "Ag", "Ag", "Ag", "Ag", "Ag", "Ag", "Ag", "Ag", "Ag", "Ag", "Ag", "Ag", "Ag", "Ag", "Ag", "Ag", "Ag", "Ag", "Ag", "Ag", "Ag", "Ag", "Ag", "Ag", "Ag", "Ag", "Ag", "Ag", "Ag", "Ag", "Ag", "Ag", "Ag", "Ag", "Ag", "Ag", "Ag", "Ag", "Ag", "Ag", "Ag", "Ag", "Ag", "Ag", "Ag", "Ag", "Ag", "Ag", "Ag", "Ag", "Ag", "Ag", "Ag", "Ag", "Ag", "Ag", "Ag", "Ag", "Ag", "Ag", "Ag", "Ag", "Ag"], "cell": [[8.707596, 0.0, 0.0], [0.0, 8.707596, 0.0], [0.0, -0.87076, 22.539511]], "positions": [[0.721107, 5.164327, 16.982692], [2.172373, 0.85327, 18.207372], [0.721107, 3.188183, 18.85959], [2.172373, 5.669962, 19.395938], [0.721107, -0.659623, 20.12996], [2.172373, 1.745143, 20.911504], [0.721107, 4.210205, 21.51801], [2.172373, 6.636723, 22.15543], [0.721107, 1.18628, 0.41057], [2.172373, 3.612797, 1.04799], [0.721107, 6.07786, 1.654497], [2.172373, 8.482626, 2.43604], [0.721107, 2.153041, 3.170062], [2.172373, 4.634819, 3.706411], [0.721107, 6.969732, 4.358628], [2.172373, 2.658675, 5.583309], [2.172373, 7.520952, 16.382705], [0.721107, 1.277627, 15.784224], [2.172373, 3.648886, 15.05628], [0.721107, 6.07953, 14.312937], [2.172373, -0.187838, 13.683051], [0.721107, 2.218915, 13.018023], [2.172373, 4.634779, 12.289835], [0.721107, 7.057175, 11.613167], [2.172373, 0.765828, 10.952833], [0.721107, 3.188224, 10.276165], [2.172373, 5.604088, 9.547977], [0.721107, 8.010841, 8.882949], [2.172373, 1.743473, 8.253064], [0.721107, 4.174116, 7.50972], [2.172373, 6.545376, 6.781776], [0.721107, 0.302051, 6.183296], [3.623639, 5.164327, 16.982692], [5.074905, 0.85327, 18.207372], [3.623639, 3.188183, 18.85959], [5.074905, 5.669962, 19.395938], [3.623639, -0.659623, 20.12996], [5.074905, 1.745143, 20.911504], [3.623639, 4.210205, 21.51801], [5.074905, 6.636723, 22.15543], [3.623639, 1.18628, 0.41057], [5.074905, 3.612797, 1.04799], [3.623639, 6.07786, 1.654497], [5.074905, 8.482626, 2.43604], [3.623639, 2.153041, 3.170062], [5.074905, 4.634819, 3.706411], [3.623639, 6.969732, 4.358628], [5.074905, 2.658675, 5.583309], [5.074905, 7.520952, 16.382705], [3.623639, 1.277627, 15.784224], [5.074905, 3.648886, 15.05628], [3.623639, 6.07953, 14.312937], [5.074905, -0.187838, 13.683051], [3.623639, 2.218915, 13.018023], [5.074905, 4.634779, 12.289835], [3.623639, 7.057175, 11.613167], [5.074905, 0.765828, 10.952833], [3.623639, 3.188224, 10.276165], [5.074905, 5.604088, 9.547977], [3.623639, 8.010841, 8.882949], [5.074905, 1.743473, 8.253064], [3.623639, 4.174116, 7.50972], [5.074905, 6.545376, 6.781776], [3.623639, 0.302051, 6.183296], [6.526171, 5.164327, 16.982692], [7.977437, 0.85327, 18.207372], [6.526171, 3.188183, 18.85959], [7.977437, 5.669962, 19.395938], [6.526171, -0.659623, 20.12996], [7.977437, 1.745143, 20.911504], [6.526171, 4.210205, 21.51801], [7.977437, 6.636723, 22.15543], [6.526171, 1.18628, 0.41057], [7.977437, 3.612797, 1.04799], [6.526171, 6.07786, 1.654497], [7.977437, 8.482626, 2.43604], [6.526171, 2.153041, 3.170062], [7.977437, 4.634819, 3.706411], [6.526171, 6.969732, 4.358628], [7.977437, 2.658675, 5.583309], [7.977437, 7.520952, 16.382705], [6.526171, 1.277627, 15.784224], [7.977437, 3.648886, 15.05628], [6.526171, 6.07953, 14.312937], [7.977437, -0.187838, 13.683051], [6.526171, 2.218915, 13.018023], [7.977437, 4.634779, 12.289835], [6.526171, 7.057175, 11.613167], [7.977437, 0.765828, 10.952833], [6.526171, 3.188224, 10.276165], [7.977437, 5.604088, 9.547977], [6.526171, 8.010841, 8.882949], [7.977437, 1.743473, 8.253064], [6.526171, 4.174116, 7.50972], [7.977437, 6.545376, 6.781776], [6.526171, 0.302051, 6.183296]]}}, {"cell": "Σ9(221) tilt boundary with one Ca", "site": "in place of one Ag, 0.5 Å from site 3, with like sites only 2.90 Å apart, 15 neighbours at 2.80–3.81 Å and the next at 4.15", "energy_from_the_grain_eV": -0.405, "k_mesh": [4, 4, 2], "energy_eV": -724192.5560773477, "stress_GPa": [[0.4266, -0.0, -0.0], [-0.0, -0.7431, -0.1606], [-0.0, -0.1606, -0.7069]], "total_site_moment_bohr_magnetons": 0.0, "start_made_by": "relaxation in the learned potential PET-OMat", "start_angstrom": {"symbols": ["Ag", "Ag", "Ag", "Ag", "Ag", "Ag", "Ag", "Ag", "Ag", "Ag", "Ag", "Ag", "Ag", "Ag", "Ag", "Ag", "Ag", "Ag", "Ag", "Ag", "Ag", "Ag", "Ag", "Ag", "Ag", "Ag", "Ag", "Ag", "Ag", "Ag", "Ag", "Ag", "Ag", "Ag", "Ag", "Ag", "Ag", "Ag", "Ag", "Ag", "Ag", "Ag", "Ag", "Ag", "Ag", "Ag", "Ag", "Ag", "Ag", "Ag", "Ag", "Ag", "Ag", "Ag", "Ag", "Ag", "Ag", "Ag", "Ag", "Ag", "Ag", "Ag", "Ag", "Ca", "Ag", "Ag", "Ag", "Ag", "Ag", "Ag", "Ag", "Ag", "Ag", "Ag", "Ag", "Ag", "Ag", "Ag", "Ag", "Ag", "Ag", "Ag", "Ag", "Ag", "Ag", "Ag", "Ag", "Ag", "Ag", "Ag", "Ag", "Ag", "Ag", "Ag", "Ag", "Ag"], "cell": [[8.707596, 0.0, 0.0], [0.0, 8.707596, 0.0], [0.0, -0.87076, 22.539511]], "positions": [[0.721624, 5.154109, 16.987908], [2.171539, 0.836128, 18.208539], [0.721184, 3.17322, 18.863833], [2.170679, 5.655691, 19.386566], [0.719811, -0.675985, 20.131407], [2.172771, 1.704523, 20.895109], [0.712067, 4.193613, 21.506869], [2.171084, 6.61903, 22.141186], [0.725826, 1.14524, 0.452615], [2.163218, 3.573399, 0.964572], [0.709481, 6.085376, 1.626949], [2.211022, 8.433754, 2.494158], [0.720807, 2.054112, 3.256088], [2.086419, 4.555799, 3.532866], [0.750909, 6.949762, 4.398117], [2.118722, 2.888595, 5.628108], [2.172085, 7.517592, 16.385999], [0.721126, 1.28604, 15.802629], [2.174878, 3.654552, 15.060757], [0.722046, 6.093849, 14.331529], [2.1736, -0.16427, 13.698543], [0.723768, 2.231836, 13.033153], [2.175341, 4.659906, 12.310151], [0.723001, 7.097723, 11.645818], [2.175066, 0.791541, 10.950456], [0.721711, 3.21811, 10.321881], [2.177834, 5.661177, 9.602225], [0.732602, 8.054061, 8.881418], [2.174149, 1.778634, 8.235587], [0.69811, 4.222463, 7.6289], [2.162163, 6.553378, 6.820644], [0.673057, 0.365716, 6.177105], [3.624583, 5.164677, 16.983577], [5.077628, 0.836128, 18.208539], [3.624583, 3.167601, 18.833266], [5.078487, 5.655691, 19.386566], [3.624583, -0.686997, 20.118952], [5.076395, 1.704523, 20.895109], [3.624583, 4.190597, 21.467757], [5.078083, 6.61903, 22.141186], [3.624583, 1.139637, 0.416026], [5.085948, 3.573399, 0.964572], [3.624583, 6.038658, 1.587874], [5.038144, 8.433754, 2.494158], [3.624583, 2.190546, 3.137114], [5.162747, 4.555799, 3.532866], [3.624583, 6.624619, 4.356169], [5.130444, 2.888595, 5.628108], [5.077081, 7.517592, 16.385999], [3.624583, 1.285827, 15.79423], [5.074288, 3.654552, 15.060757], [3.624583, 6.093806, 14.324971], [5.075566, -0.16427, 13.698543], [3.624583, 2.234461, 13.019213], [5.073825, 4.659906, 12.310151], [3.624583, 7.098399, 11.643162], [5.0741, 0.791541, 10.950456], [3.624583, 3.213019, 10.291723], [5.071332, 5.661177, 9.602225], [3.624583, 8.062621, 8.855149], [5.075017, 1.778634, 8.235587], [3.624583, 4.220917, 7.589784], [5.087003, 6.553378, 6.820644], [3.624583, 0.378321, 5.699849], [6.527542, 5.154109, 16.987908], [7.978381, 0.847552, 18.224476], [6.527983, 3.17322, 18.863833], [7.978381, 5.66003, 19.392026], [6.529355, -0.675985, 20.131407], [7.978381, 1.719234, 20.94081], [6.537099, 4.193613, 21.506869], [7.978381, 6.631609, 22.147224], [6.52334, 1.14524, 0.452615], [7.978381, 3.565822, 1.083544], [6.539685, 6.085376, 1.626949], [7.978381, 8.435193, 2.469106], [6.52836, 2.054112, 3.256088], [7.978381, 4.636188, 3.687191], [6.498257, 6.949762, 4.398117], [7.978381, 2.76097, 5.645045], [7.978381, 7.517788, 16.40675], [6.528041, 1.28604, 15.802629], [7.978381, 3.652145, 15.064967], [6.527121, 6.093849, 14.331529], [7.978381, -0.168063, 13.714016], [6.525398, 2.231836, 13.033153], [7.978381, 4.661828, 12.325106], [6.526165, 7.097723, 11.645818], [7.978381, 0.784781, 10.97262], [6.527455, 3.21811, 10.321881], [7.978381, 5.671623, 9.614516], [6.516564, 8.054061, 8.881418], [7.978381, 1.773511, 8.299286], [6.551056, 4.222463, 7.6289], [7.978381, 6.573909, 6.807926], [6.57611, 0.365716, 6.177105]]}, "relaxed_by_dft_angstrom": {"symbols": ["Ag", "Ag", "Ag", "Ag", "Ag", "Ag", "Ag", "Ag", "Ag", "Ag", "Ag", "Ag", "Ag", "Ag", "Ag", "Ag", "Ag", "Ag", "Ag", "Ag", "Ag", "Ag", "Ag", "Ag", "Ag", "Ag", "Ag", "Ag", "Ag", "Ag", "Ag", "Ag", "Ag", "Ag", "Ag", "Ag", "Ag", "Ag", "Ag", "Ag", "Ag", "Ag", "Ag", "Ag", "Ag", "Ag", "Ag", "Ag", "Ag", "Ag", "Ag", "Ag", "Ag", "Ag", "Ag", "Ag", "Ag", "Ag", "Ag", "Ag", "Ag", "Ag", "Ag", "Ca", "Ag", "Ag", "Ag", "Ag", "Ag", "Ag", "Ag", "Ag", "Ag", "Ag", "Ag", "Ag", "Ag", "Ag", "Ag", "Ag", "Ag", "Ag", "Ag", "Ag", "Ag", "Ag", "Ag", "Ag", "Ag", "Ag", "Ag", "Ag", "Ag", "Ag", "Ag", "Ag"], "cell": [[8.707596, 0.0, 0.0], [0.0, 8.707596, 0.0], [0.0, -0.87076, 22.539511]], "positions": [[0.721624, 5.154109, 16.987908], [2.171539, 0.836128, 18.208539], [0.721184, 3.17322, 18.863833], [2.170679, 5.655691, 19.386566], [0.719811, -0.675985, 20.131407], [2.172771, 1.704523, 20.895109], [0.712067, 4.193613, 21.506869], [2.171084, 6.61903, 22.141186], [0.725826, 1.14524, 0.452615], [2.163218, 3.573399, 0.964572], [0.709481, 6.085376, 1.626949], [2.211022, 8.433754, 2.494158], [0.720807, 2.054112, 3.256088], [2.086419, 4.555799, 3.532866], [0.750909, 6.949762, 4.398117], [2.118722, 2.888595, 5.628108], [2.172085, 7.517592, 16.385999], [0.721126, 1.28604, 15.802629], [2.174878, 3.654552, 15.060757], [0.722046, 6.093849, 14.331529], [2.1736, -0.16427, 13.698543], [0.723768, 2.231836, 13.033153], [2.175341, 4.659906, 12.310151], [0.723001, 7.097723, 11.645818], [2.175066, 0.791541, 10.950456], [0.721711, 3.21811, 10.321881], [2.177834, 5.661177, 9.602225], [0.732602, 8.054061, 8.881418], [2.174149, 1.778634, 8.235587], [0.69811, 4.222463, 7.6289], [2.162163, 6.553378, 6.820644], [0.673057, 0.365716, 6.177105], [3.624583, 5.164677, 16.983577], [5.077628, 0.836128, 18.208539], [3.624583, 3.167601, 18.833266], [5.078487, 5.655691, 19.386566], [3.624583, -0.686997, 20.118952], [5.076395, 1.704523, 20.895109], [3.624583, 4.190597, 21.467757], [5.078083, 6.61903, 22.141186], [3.624583, 1.139637, 0.416026], [5.085948, 3.573399, 0.964572], [3.624583, 6.038658, 1.587874], [5.038144, 8.433754, 2.494158], [3.624583, 2.190546, 3.137114], [5.162747, 4.555799, 3.532866], [3.624583, 6.624619, 4.356169], [5.130444, 2.888595, 5.628108], [5.077081, 7.517592, 16.385999], [3.624583, 1.285827, 15.79423], [5.074288, 3.654552, 15.060757], [3.624583, 6.093806, 14.324971], [5.075566, -0.16427, 13.698543], [3.624583, 2.234461, 13.019213], [5.073825, 4.659906, 12.310151], [3.624583, 7.098399, 11.643162], [5.0741, 0.791541, 10.950456], [3.624583, 3.213019, 10.291723], [5.071332, 5.661177, 9.602225], [3.624583, 8.062621, 8.855149], [5.075017, 1.778634, 8.235587], [3.624583, 4.220917, 7.589784], [5.087003, 6.553378, 6.820644], [3.624583, 0.378321, 5.699849], [6.527542, 5.154109, 16.987908], [7.978381, 0.847552, 18.224476], [6.527983, 3.17322, 18.863833], [7.978381, 5.66003, 19.392026], [6.529355, -0.675985, 20.131407], [7.978381, 1.719234, 20.94081], [6.537099, 4.193613, 21.506869], [7.978381, 6.631609, 22.147224], [6.52334, 1.14524, 0.452615], [7.978381, 3.565822, 1.083544], [6.539685, 6.085376, 1.626949], [7.978381, 8.435193, 2.469106], [6.52836, 2.054112, 3.256088], [7.978381, 4.636188, 3.687191], [6.498257, 6.949762, 4.398117], [7.978381, 2.76097, 5.645045], [7.978381, 7.517788, 16.40675], [6.528041, 1.28604, 15.802629], [7.978381, 3.652145, 15.064967], [6.527121, 6.093849, 14.331529], [7.978381, -0.168063, 13.714016], [6.525398, 2.231836, 13.033153], [7.978381, 4.661828, 12.325106], [6.526165, 7.097723, 11.645818], [7.978381, 0.784781, 10.97262], [6.527455, 3.21811, 10.321881], [7.978381, 5.671623, 9.614516], [6.516564, 8.054061, 8.881418], [7.978381, 1.773511, 8.299286], [6.551056, 4.222463, 7.6289], [7.978381, 6.573909, 6.807926], [6.57611, 0.365716, 6.177105]]}}, {"cell": "Σ9(221) tilt boundary with one Ca", "site": "in place of one Ag, 0.5 Å from site 2, with like sites only 2.90 Å apart, 15 neighbours at 2.79–3.80 Å and the next at 4.18", "energy_from_the_grain_eV": -0.357, "k_mesh": [4, 4, 2], "energy_eV": -724192.5107080273, "stress_GPa": [[0.4234, -0.0, -0.0], [-0.0, -0.8533, 0.2679], [-0.0, 0.2679, -0.6595]], "total_site_moment_bohr_magnetons": 0.0, "start_made_by": "relaxation in the learned potential PET-OMat", "start_angstrom": {"symbols": ["Ag", "Ag", "Ag", "Ag", "Ag", "Ag", "Ag", "Ag", "Ag", "Ag", "Ag", "Ag", "Ag", "Ag", "Ag", "Ag", "Ag", "Ag", "Ag", "Ag", "Ag", "Ag", "Ag", "Ag", "Ag", "Ag", "Ag", "Ag", "Ag", "Ag", "Ag", "Ag", "Ag", "Ag", "Ag", "Ag", "Ag", "Ag", "Ag", "Ag", "Ag", "Ag", "Ag", "Ag", "Ag", "Ag", "Ag", "Ag", "Ag", "Ag", "Ag", "Ag", "Ag", "Ag", "Ag", "Ag", "Ag", "Ag", "Ag", "Ag", "Ag", "Ag", "Ag", "Ag", "Ag", "Ag", "Ca", "Ag", "Ag", "Ag", "Ag", "Ag", "Ag", "Ag", "Ag", "Ag", "Ag", "Ag", "Ag", "Ag", "Ag", "Ag", "Ag", "Ag", "Ag", "Ag", "Ag", "Ag", "Ag", "Ag", "Ag", "Ag", "Ag", "Ag", "Ag", "Ag"], "cell": [[8.707596, 0.0, 0.0], [0.0, 8.707596, 0.0], [0.0, -0.87076, 22.539511]], "positions": [[0.693263, 5.216689, 17.025474], [2.173317, 0.751325, 18.27425], [0.76997, 3.132934, 18.841953], [2.173317, 5.647427, 19.427891], [0.746633, -0.70307, 20.262065], [2.173317, 1.72316, 20.957261], [0.711109, 4.168616, 21.514742], [2.173317, 6.568972, 22.229511], [0.723216, 1.153176, 0.459263], [2.173317, 3.589446, 1.071088], [0.722025, 6.032985, 1.685189], [2.173317, 8.448242, 2.48241], [0.721343, 2.126139, 3.190358], [2.173317, 4.609248, 3.731549], [0.718671, 6.936969, 4.385387], [2.173317, 2.646211, 5.600436], [2.173317, 7.544378, 16.346746], [0.72374, 1.403782, 15.87088], [2.173317, 3.725932, 15.09023], [0.734825, 6.095573, 14.280562], [2.173317, -0.11619, 13.714364], [0.720181, 2.285125, 13.061145], [2.173317, 4.658957, 12.277902], [0.730911, 7.0912, 11.602073], [2.173317, 0.807846, 10.984331], [0.723522, 3.212664, 10.277095], [2.173317, 5.623353, 9.545518], [0.7238, 8.0397, 8.893475], [2.173317, 1.755022, 8.265285], [0.723376, 4.184303, 7.506764], [2.173317, 6.559709, 6.804793], [0.721428, 0.299803, 6.182987], [3.653371, 5.216689, 17.025474], [5.015568, 0.618357, 18.26025], [3.576664, 3.132934, 18.841953], [5.065232, 5.666076, 19.441089], [3.600002, -0.70307, 20.262065], [5.07676, 1.717347, 20.891173], [3.635525, 4.168616, 21.514742], [5.080709, 6.57923, 22.215546], [3.623419, 1.153176, 0.459263], [5.077232, 3.581739, 1.042648], [3.624609, 6.032985, 1.685189], [5.07888, 8.448799, 2.464386], [3.625291, 2.126139, 3.190358], [5.07602, 4.604949, 3.705722], [3.627963, 6.936969, 4.385387], [5.076872, 2.655883, 5.591624], [4.991083, 7.623756, 16.1897], [3.622895, 1.403782, 15.87088], [5.112311, 3.726616, 15.116261], [3.611809, 6.095573, 14.280562], [5.065829, -0.119991, 13.60068], [3.626453, 2.285125, 13.061145], [5.073158, 4.66721, 12.274513], [3.615723, 7.0912, 11.602073], [5.074294, 0.819027, 10.941072], [3.623112, 3.212664, 10.277095], [5.072544, 5.626802, 9.538606], [3.622834, 8.0397, 8.893475], [5.076093, 1.761243, 8.24881], [3.623258, 4.184303, 7.506764], [5.075394, 6.559479, 6.80078], [3.625206, 0.299803, 6.182987], [6.527115, 5.540219, 16.976304], [8.038662, 0.618357, 18.26025], [6.527115, 3.109437, 18.350476], [7.988998, 5.666076, 19.441089], [6.527115, -0.702344, 20.219805], [7.977471, 1.717347, 20.891173], [6.527115, 4.154958, 21.481623], [7.973522, 6.57923, 22.215546], [6.527115, 1.15902, 0.427722], [7.976998, 3.581739, 1.042648], [6.527115, 6.032055, 1.678751], [7.97535, 8.448799, 2.464386], [6.527115, 2.126244, 3.176845], [7.978211, 4.604949, 3.705722], [6.527115, 6.932417, 4.380552], [7.977358, 2.655883, 5.591624], [8.063147, 7.623756, 16.1897], [6.527115, 1.278757, 15.772559], [7.941919, 3.726616, 15.116261], [6.527115, 6.140567, 14.235688], [7.988401, -0.119991, 13.60068], [6.527115, 2.288776, 13.029103], [7.981072, 4.66721, 12.274513], [6.527115, 7.093622, 11.567477], [7.979936, 0.819027, 10.941072], [6.527115, 3.222323, 10.266661], [7.981686, 5.626802, 9.538606], [6.527115, 8.042024, 8.874271], [7.978138, 1.761243, 8.24881], [6.527115, 4.18857, 7.503457], [7.978836, 6.559479, 6.80078], [6.527115, 0.302281, 6.167378]]}, "relaxed_by_dft_angstrom": {"symbols": ["Ag", "Ag", "Ag", "Ag", "Ag", "Ag", "Ag", "Ag", "Ag", "Ag", "Ag", "Ag", "Ag", "Ag", "Ag", "Ag", "Ag", "Ag", "Ag", "Ag", "Ag", "Ag", "Ag", "Ag", "Ag", "Ag", "Ag", "Ag", "Ag", "Ag", "Ag", "Ag", "Ag", "Ag", "Ag", "Ag", "Ag", "Ag", "Ag", "Ag", "Ag", "Ag", "Ag", "Ag", "Ag", "Ag", "Ag", "Ag", "Ag", "Ag", "Ag", "Ag", "Ag", "Ag", "Ag", "Ag", "Ag", "Ag", "Ag", "Ag", "Ag", "Ag", "Ag", "Ag", "Ag", "Ag", "Ca", "Ag", "Ag", "Ag", "Ag", "Ag", "Ag", "Ag", "Ag", "Ag", "Ag", "Ag", "Ag", "Ag", "Ag", "Ag", "Ag", "Ag", "Ag", "Ag", "Ag", "Ag", "Ag", "Ag", "Ag", "Ag", "Ag", "Ag", "Ag", "Ag"], "cell": [[8.707596, 0.0, 0.0], [0.0, 8.707596, 0.0], [0.0, -0.87076, 22.539511]], "positions": [[0.693263, 5.216689, 17.025474], [2.173317, 0.751325, 18.27425], [0.76997, 3.132934, 18.841953], [2.173317, 5.647427, 19.427891], [0.746633, -0.70307, 20.262065], [2.173317, 1.72316, 20.957261], [0.711109, 4.168616, 21.514742], [2.173317, 6.568972, 22.229511], [0.723216, 1.153176, 0.459263], [2.173317, 3.589446, 1.071088], [0.722025, 6.032985, 1.685189], [2.173317, 8.448242, 2.48241], [0.721343, 2.126139, 3.190358], [2.173317, 4.609248, 3.731549], [0.718671, 6.936969, 4.385387], [2.173317, 2.646211, 5.600436], [2.173317, 7.544378, 16.346746], [0.72374, 1.403782, 15.87088], [2.173317, 3.725932, 15.09023], [0.734825, 6.095573, 14.280562], [2.173317, -0.11619, 13.714364], [0.720181, 2.285125, 13.061145], [2.173317, 4.658957, 12.277902], [0.730911, 7.0912, 11.602073], [2.173317, 0.807846, 10.984331], [0.723522, 3.212664, 10.277095], [2.173317, 5.623353, 9.545518], [0.7238, 8.0397, 8.893475], [2.173317, 1.755022, 8.265285], [0.723376, 4.184303, 7.506764], [2.173317, 6.559709, 6.804793], [0.721428, 0.299803, 6.182987], [3.653371, 5.216689, 17.025474], [5.015568, 0.618357, 18.26025], [3.576664, 3.132934, 18.841953], [5.065232, 5.666076, 19.441089], [3.600002, -0.70307, 20.262065], [5.07676, 1.717347, 20.891173], [3.635525, 4.168616, 21.514742], [5.080709, 6.57923, 22.215546], [3.623419, 1.153176, 0.459263], [5.077232, 3.581739, 1.042648], [3.624609, 6.032985, 1.685189], [5.07888, 8.448799, 2.464386], [3.625291, 2.126139, 3.190358], [5.07602, 4.604949, 3.705722], [3.627963, 6.936969, 4.385387], [5.076872, 2.655883, 5.591624], [4.991083, 7.623756, 16.1897], [3.622895, 1.403782, 15.87088], [5.112311, 3.726616, 15.116261], [3.611809, 6.095573, 14.280562], [5.065829, -0.119991, 13.60068], [3.626453, 2.285125, 13.061145], [5.073158, 4.66721, 12.274513], [3.615723, 7.0912, 11.602073], [5.074294, 0.819027, 10.941072], [3.623112, 3.212664, 10.277095], [5.072544, 5.626802, 9.538606], [3.622834, 8.0397, 8.893475], [5.076093, 1.761243, 8.24881], [3.623258, 4.184303, 7.506764], [5.075394, 6.559479, 6.80078], [3.625206, 0.299803, 6.182987], [6.527115, 5.540219, 16.976304], [8.038662, 0.618357, 18.26025], [6.527115, 3.109437, 18.350476], [7.988998, 5.666076, 19.441089], [6.527115, -0.702344, 20.219805], [7.977471, 1.717347, 20.891173], [6.527115, 4.154958, 21.481623], [7.973522, 6.57923, 22.215546], [6.527115, 1.15902, 0.427722], [7.976998, 3.581739, 1.042648], [6.527115, 6.032055, 1.678751], [7.97535, 8.448799, 2.464386], [6.527115, 2.126244, 3.176845], [7.978211, 4.604949, 3.705722], [6.527115, 6.932417, 4.380552], [7.977358, 2.655883, 5.591624], [8.063147, 7.623756, 16.1897], [6.527115, 1.278757, 15.772559], [7.941919, 3.726616, 15.116261], [6.527115, 6.140567, 14.235688], [7.988401, -0.119991, 13.60068], [6.527115, 2.288776, 13.029103], [7.981072, 4.66721, 12.274513], [6.527115, 7.093622, 11.567477], [7.979936, 0.819027, 10.941072], [6.527115, 3.222323, 10.266661], [7.981686, 5.626802, 9.538606], [6.527115, 8.042024, 8.874271], [7.978138, 1.761243, 8.24881], [6.527115, 4.18857, 7.503457], [7.978836, 6.559479, 6.80078], [6.527115, 0.302281, 6.167378]]}}, {"cell": "Σ9(221) tilt boundary with one Ca", "site": "in place of one Ag, 0.3 Å from site 5, with like sites only 2.90 Å apart, 13 neighbours at 2.93–3.66 Å and the next at 4.19", "energy_from_the_grain_eV": -0.189, "k_mesh": [4, 4, 2], "energy_eV": -724192.3313267075, "stress_GPa": [[0.3379, -0.0, -0.0], [-0.0, -0.6461, -0.2232], [-0.0, -0.2232, -0.8642]], "total_site_moment_bohr_magnetons": 0.0, "start_made_by": "relaxation in the learned potential PET-OMat", "start_angstrom": {"symbols": ["Ag", "Ag", "Ag", "Ca", "Ag", "Ag", "Ag", "Ag", "Ag", "Ag", "Ag", "Ag", "Ag", "Ag", "Ag", "Ag", "Ag", "Ag", "Ag", "Ag", "Ag", "Ag", "Ag", "Ag", "Ag", "Ag", "Ag", "Ag", "Ag", "Ag", "Ag", "Ag", "Ag", "Ag", "Ag", "Ag", "Ag", "Ag", "Ag", "Ag", "Ag", "Ag", "Ag", "Ag", "Ag", "Ag", "Ag", "Ag", "Ag", "Ag", "Ag", "Ag", "Ag", "Ag", "Ag", "Ag", "Ag", "Ag", "Ag", "Ag", "Ag", "Ag", "Ag", "Ag", "Ag", "Ag", "Ag", "Ag", "Ag", "Ag", "Ag", "Ag", "Ag", "Ag", "Ag", "Ag", "Ag", "Ag", "Ag", "Ag", "Ag", "Ag", "Ag", "Ag", "Ag", "Ag", "Ag", "Ag", "Ag", "Ag", "Ag", "Ag", "Ag", "Ag", "Ag", "Ag"], "cell": [[8.707596, 0.0, 0.0], [0.0, 8.707596, 0.0], [0.0, -0.87076, 22.539511]], "positions": [[0.672569, 5.028854, 16.867599], [2.173317, 0.770593, 18.236579], [0.714893, 3.177031, 18.859641], [2.173317, 5.96099, 19.239784], [0.667796, -0.473148, 20.301359], [2.173317, 1.865072, 20.942311], [0.720195, 4.286231, 21.528502], [2.173317, 6.723818, 22.248812], [0.721137, 1.276218, 0.47973], [2.173317, 3.691809, 1.078811], [0.719946, 6.126581, 1.689106], [2.173317, 8.544667, 2.507374], [0.718925, 2.208277, 3.190982], [2.173317, 4.670678, 3.746101], [0.717403, 6.996975, 4.372893], [2.173317, 2.66348, 5.593749], [2.173317, 7.448299, 16.329259], [0.723201, 1.224234, 15.797549], [2.173317, 3.568053, 14.99441], [0.715432, 6.035567, 14.2729], [2.173317, -0.222969, 13.662302], [0.721366, 2.158059, 12.986561], [2.173317, 4.592143, 12.270403], [0.720879, 7.02567, 11.603166], [2.173317, 0.728955, 10.931613], [0.721474, 3.159313, 10.266741], [2.173317, 5.581531, 9.545868], [0.722536, 7.985205, 8.873942], [2.173317, 1.729281, 8.25325], [0.721533, 4.165766, 7.51511], [2.173317, 6.532948, 6.777747], [0.722103, 0.307462, 6.195109], [3.674066, 5.028854, 16.867599], [5.08123, 0.824567, 18.226858], [3.631742, 3.177031, 18.859641], [5.116881, 5.722514, 19.347216], [3.678838, -0.473148, 20.301359], [5.104366, 1.859947, 20.955639], [3.62644, 4.286231, 21.528502], [5.066931, 6.678504, 22.179321], [3.625498, 1.276218, 0.47973], [5.084958, 3.680574, 1.084783], [3.626688, 6.126581, 1.689106], [5.076097, 8.528303, 2.460085], [3.627709, 2.208277, 3.190982], [5.078877, 4.667613, 3.746241], [3.629231, 6.996975, 4.372893], [5.07697, 2.661623, 5.594486], [5.060759, 7.457243, 16.429542], [3.623433, 1.224234, 15.797549], [5.09894, 3.553606, 14.975793], [3.631202, 6.035567, 14.2729], [5.074149, -0.235833, 13.698228], [3.625268, 2.158059, 12.986561], [5.079391, 4.593715, 12.271282], [3.625755, 7.02567, 11.603166], [5.07329, 0.721248, 10.936902], [3.62516, 3.159313, 10.266741], [5.076435, 5.582587, 9.547237], [3.624098, 7.985205, 8.873942], [5.076014, 1.727782, 8.254937], [3.625101, 4.165766, 7.51511], [5.076846, 6.533198, 6.779813], [3.624531, 0.307462, 6.195109], [6.527115, 5.083141, 16.928684], [7.973, 0.824567, 18.226858], [6.527115, 3.183031, 18.857361], [7.937349, 5.722514, 19.347216], [6.527115, -0.611289, 20.183432], [7.949864, 1.859947, 20.955639], [6.527115, 4.299721, 21.523163], [7.987299, 6.678504, 22.179321], [6.527115, 1.235621, 0.434283], [7.969273, 3.680574, 1.084783], [6.527115, 6.128297, 1.679148], [7.978133, 8.528303, 2.460085], [6.527115, 2.190378, 3.185564], [7.975353, 4.667613, 3.746241], [6.527115, 7.003235, 4.367623], [7.97726, 2.661623, 5.594486], [7.993471, 7.457243, 16.429542], [6.527115, 1.202653, 15.795644], [7.95529, 3.553606, 14.975793], [6.527115, 6.04246, 14.306218], [7.980081, -0.235833, 13.698228], [6.527115, 2.13949, 12.969313], [7.974839, 4.593715, 12.271282], [6.527115, 7.025855, 11.61379], [7.98094, 0.721248, 10.936902], [6.527115, 3.158274, 10.265922], [7.977796, 5.582587, 9.547237], [6.527115, 7.985222, 8.876878], [7.978216, 1.727782, 8.254937], [6.527115, 4.165053, 7.51651], [7.977384, 6.533198, 6.779813], [6.527115, 0.306721, 6.19637]]}, "relaxed_by_dft_angstrom": {"symbols": ["Ag", "Ag", "Ag", "Ca", "Ag", "Ag", "Ag", "Ag", "Ag", "Ag", "Ag", "Ag", "Ag", "Ag", "Ag", "Ag", "Ag", "Ag", "Ag", "Ag", "Ag", "Ag", "Ag", "Ag", "Ag", "Ag", "Ag", "Ag", "Ag", "Ag", "Ag", "Ag", "Ag", "Ag", "Ag", "Ag", "Ag", "Ag", "Ag", "Ag", "Ag", "Ag", "Ag", "Ag", "Ag", "Ag", "Ag", "Ag", "Ag", "Ag", "Ag", "Ag", "Ag", "Ag", "Ag", "Ag", "Ag", "Ag", "Ag", "Ag", "Ag", "Ag", "Ag", "Ag", "Ag", "Ag", "Ag", "Ag", "Ag", "Ag", "Ag", "Ag", "Ag", "Ag", "Ag", "Ag", "Ag", "Ag", "Ag", "Ag", "Ag", "Ag", "Ag", "Ag", "Ag", "Ag", "Ag", "Ag", "Ag", "Ag", "Ag", "Ag", "Ag", "Ag", "Ag", "Ag"], "cell": [[8.707596, 0.0, 0.0], [0.0, 8.707596, 0.0], [0.0, -0.87076, 22.539511]], "positions": [[0.672569, 5.028854, 16.867599], [2.173317, 0.770593, 18.236579], [0.714893, 3.177031, 18.859641], [2.173317, 5.96099, 19.239784], [0.667796, -0.473148, 20.301359], [2.173317, 1.865072, 20.942311], [0.720195, 4.286231, 21.528502], [2.173317, 6.723818, 22.248812], [0.721137, 1.276218, 0.47973], [2.173317, 3.691809, 1.078811], [0.719946, 6.126581, 1.689106], [2.173317, 8.544667, 2.507374], [0.718925, 2.208277, 3.190982], [2.173317, 4.670678, 3.746101], [0.717403, 6.996975, 4.372893], [2.173317, 2.66348, 5.593749], [2.173317, 7.448299, 16.329259], [0.723201, 1.224234, 15.797549], [2.173317, 3.568053, 14.99441], [0.715432, 6.035567, 14.2729], [2.173317, -0.222969, 13.662302], [0.721366, 2.158059, 12.986561], [2.173317, 4.592143, 12.270403], [0.720879, 7.02567, 11.603166], [2.173317, 0.728955, 10.931613], [0.721474, 3.159313, 10.266741], [2.173317, 5.581531, 9.545868], [0.722536, 7.985205, 8.873942], [2.173317, 1.729281, 8.25325], [0.721533, 4.165766, 7.51511], [2.173317, 6.532948, 6.777747], [0.722103, 0.307462, 6.195109], [3.674066, 5.028854, 16.867599], [5.08123, 0.824567, 18.226858], [3.631742, 3.177031, 18.859641], [5.116881, 5.722514, 19.347216], [3.678838, -0.473148, 20.301359], [5.104366, 1.859947, 20.955639], [3.62644, 4.286231, 21.528502], [5.066931, 6.678504, 22.179321], [3.625498, 1.276218, 0.47973], [5.084958, 3.680574, 1.084783], [3.626688, 6.126581, 1.689106], [5.076097, 8.528303, 2.460085], [3.627709, 2.208277, 3.190982], [5.078877, 4.667613, 3.746241], [3.629231, 6.996975, 4.372893], [5.07697, 2.661623, 5.594486], [5.060759, 7.457243, 16.429542], [3.623433, 1.224234, 15.797549], [5.09894, 3.553606, 14.975793], [3.631202, 6.035567, 14.2729], [5.074149, -0.235833, 13.698228], [3.625268, 2.158059, 12.986561], [5.079391, 4.593715, 12.271282], [3.625755, 7.02567, 11.603166], [5.07329, 0.721248, 10.936902], [3.62516, 3.159313, 10.266741], [5.076435, 5.582587, 9.547237], [3.624098, 7.985205, 8.873942], [5.076014, 1.727782, 8.254937], [3.625101, 4.165766, 7.51511], [5.076846, 6.533198, 6.779813], [3.624531, 0.307462, 6.195109], [6.527115, 5.083141, 16.928684], [7.973, 0.824567, 18.226858], [6.527115, 3.183031, 18.857361], [7.937349, 5.722514, 19.347216], [6.527115, -0.611289, 20.183432], [7.949864, 1.859947, 20.955639], [6.527115, 4.299721, 21.523163], [7.987299, 6.678504, 22.179321], [6.527115, 1.235621, 0.434283], [7.969273, 3.680574, 1.084783], [6.527115, 6.128297, 1.679148], [7.978133, 8.528303, 2.460085], [6.527115, 2.190378, 3.185564], [7.975353, 4.667613, 3.746241], [6.527115, 7.003235, 4.367623], [7.97726, 2.661623, 5.594486], [7.993471, 7.457243, 16.429542], [6.527115, 1.202653, 15.795644], [7.95529, 3.553606, 14.975793], [6.527115, 6.04246, 14.306218], [7.980081, -0.235833, 13.698228], [6.527115, 2.13949, 12.969313], [7.974839, 4.593715, 12.271282], [6.527115, 7.025855, 11.61379], [7.98094, 0.721248, 10.936902], [6.527115, 3.158274, 10.265922], [7.977796, 5.582587, 9.547237], [6.527115, 7.985222, 8.876878], [7.978216, 1.727782, 8.254937], [6.527115, 4.165053, 7.51651], [7.977384, 6.533198, 6.779813], [6.527115, 0.306721, 6.19637]]}}, {"cell": "clean Σ5(100) twist boundary", "dft_version": "0.2.0", "k_mesh": [4, 4, 2], "energy_eV": -760389.0121489483, "stress_GPa": [[1.06, -0.0286, 0.0035], [-0.0286, 1.1029, 0.0017], [0.0035, 0.0017, 0.3469]], "total_site_moment_bohr_magnetons": 0.0, "start_made_by": "relaxation in the learned potential PET-OMat", "start_angstrom": {"symbols": ["Ag", "Ag", "Ag", "Ag", "Ag", "Ag", "Ag", "Ag", "Ag", "Ag", "Ag", "Ag", "Ag", "Ag", "Ag", "Ag", "Ag", "Ag", "Ag", "Ag", "Ag", "Ag", "Ag", "Ag", "Ag", "Ag", "Ag", "Ag", "Ag", "Ag", "Ag", "Ag", "Ag", "Ag", "Ag", "Ag", "Ag", "Ag", "Ag", "Ag", "Ag", "Ag", "Ag", "Ag", "Ag", "Ag", "Ag", "Ag", "Ag", "Ag", "Ag", "Ag", "Ag", "Ag", "Ag", "Ag", "Ag", "Ag", "Ag", "Ag", "Ag", "Ag", "Ag", "Ag", "Ag", "Ag", "Ag", "Ag", "Ag", "Ag", "Ag", "Ag", "Ag", "Ag", "Ag", "Ag", "Ag", "Ag", "Ag", "Ag", "Ag", "Ag", "Ag", "Ag", "Ag", "Ag", "Ag", "Ag", "Ag", "Ag", "Ag", "Ag", "Ag", "Ag", "Ag", "Ag", "Ag", "Ag", "Ag", "Ag"], "cell": [[8.707596, -2.902532, 0.0], [2.902532, 8.707596, 0.0], [2.322026, 1.161013, 21.199068]], "positions": [[11.021211, 4.079211, 16.88076], [5.206446, 4.1582, 17.155065], [5.296016, 6.994522, 17.153913], [2.237293, 1.16633, 17.154943], [11.03289, 1.100667, 17.155405], [12.455213, 5.500447, 19.139728], [6.668747, 5.534104, 19.210138], [9.589259, 2.657854, 19.149111], [3.795747, 2.606174, 19.139265], [3.732892, 5.552141, 19.139755], [-0.008127, 0.016319, 0.010571], [8.709951, 0.014754, 0.010355], [8.705249, 2.922838, 0.026208], [5.210651, 4.075877, 21.194002], [2.883923, 5.822948, 0.010787], [1.460686, 1.498269, 2.080482], [10.183007, 1.446574, 2.080454], [10.120153, 4.392542, 2.080945], [4.32664, 4.340861, 2.071099], [7.247153, 1.464612, 2.010072], [2.894688, 2.919504, 4.33945], [2.883009, 5.898048, 4.064805], [11.678606, 5.832385, 4.065267], [8.619883, 0.004194, 4.066297], [8.709453, 2.840515, 4.065145], [4.288993, 7.327638, 14.664679], [9.570921, -0.274099, 14.938984], [9.044216, 3.734495, 14.664339], [11.366513, 2.102775, 14.664801], [4.868726, 3.152712, 14.665831], [9.279566, 1.719918, 12.680479], [2.859581, 2.92118, 12.670633], [11.018485, 4.080808, 12.609606], [4.670999, 5.236505, 12.680016], [12.765568, 6.440314, 12.679989], [11.311748, 2.048092, 10.610105], [4.931215, 3.218429, 10.609889], [4.352328, 7.274881, 10.625742], [9.563571, -0.276166, 10.594468], [8.984685, 3.780286, 10.610321], [4.636334, 5.278797, 8.539731], [1.150331, 0.558401, 8.540221], [9.2449, 1.762211, 8.540194], [2.897414, 2.917907, 8.610604], [11.056318, 4.077535, 8.549577], [9.626907, -0.328923, 6.555531], [9.047174, 3.846004, 6.554378], [2.549387, 4.89594, 6.555409], [4.871683, 3.26422, 6.555871], [4.344979, 7.272814, 6.281226], [5.216147, 1.176679, 16.88076], [11.01151, 7.060732, 17.155065], [8.198548, 1.189458, 17.153913], [8.042357, 4.068862, 17.154943], [8.130358, 6.905731, 17.155405], [6.650149, 2.597915, 19.139728], [9.571279, -0.27096, 19.210138], [6.686728, 8.462918, 19.149111], [9.600811, 5.508705, 19.139265], [6.635424, -0.252923, 19.139755], [5.796937, 2.918851, 0.010571], [5.807419, 5.819818, 0.010355], [2.900185, 0.020306, 0.026208], [11.015715, 6.978409, 21.194002], [5.786455, 0.017884, 0.010787], [7.26575, 4.400801, 2.080482], [7.280476, 7.251638, 2.080454], [4.315089, 1.49001, 2.080945], [7.229172, -1.464203, 2.071099], [4.344621, 7.269675, 2.010072], [8.699752, 5.822036, 4.33945], [5.785541, 0.092984, 4.064805], [5.873543, 2.929853, 4.065267], [5.717351, 5.809258, 4.066297], [2.904389, -0.062016, 4.065145], [7.191525, 1.522574, 14.664679], [6.668389, 5.530965, 14.938984], [3.239152, 0.831964, 14.664339], [8.463981, 7.907839, 14.664801], [10.673789, 6.055243, 14.665831], [6.377034, 7.524982, 12.680479], [8.664645, 5.823712, 12.670633], [5.213421, 1.178276, 12.609606], [7.573531, -0.568559, 12.680016], [6.960504, 3.537782, 12.679989], [5.506684, -0.85444, 10.610105], [10.736278, 6.120961, 10.609889], [7.25486, 1.469817, 10.625742], [6.661039, 5.528898, 10.594468], [3.179621, 0.877754, 10.610321], [7.538866, -0.526266, 8.539731], [6.955395, 3.460933, 8.540221], [6.342368, 7.567275, 8.540194], [8.702478, 5.820439, 8.610604], [5.251254, 1.175003, 8.549577], [6.724375, 5.476141, 6.555531], [3.24211, 0.943472, 6.554378], [5.451919, -0.909124, 6.555409], [10.676747, 6.166752, 6.555871], [7.247511, 1.46775, 6.281226]]}, "relaxed_by_dft_angstrom": {"symbols": ["Ag", "Ag", "Ag", "Ag", "Ag", "Ag", "Ag", "Ag", "Ag", "Ag", "Ag", "Ag", "Ag", "Ag", "Ag", "Ag", "Ag", "Ag", "Ag", "Ag", "Ag", "Ag", "Ag", "Ag", "Ag", "Ag", "Ag", "Ag", "Ag", "Ag", "Ag", "Ag", "Ag", "Ag", "Ag", "Ag", "Ag", "Ag", "Ag", "Ag", "Ag", "Ag", "Ag", "Ag", "Ag", "Ag", "Ag", "Ag", "Ag", "Ag", "Ag", "Ag", "Ag", "Ag", "Ag", "Ag", "Ag", "Ag", "Ag", "Ag", "Ag", "Ag", "Ag", "Ag", "Ag", "Ag", "Ag", "Ag", "Ag", "Ag", "Ag", "Ag", "Ag", "Ag", "Ag", "Ag", "Ag", "Ag", "Ag", "Ag", "Ag", "Ag", "Ag", "Ag", "Ag", "Ag", "Ag", "Ag", "Ag", "Ag", "Ag", "Ag", "Ag", "Ag", "Ag", "Ag", "Ag", "Ag", "Ag", "Ag"], "cell": [[8.707596, -2.902532, 0.0], [2.902532, 8.707596, 0.0], [2.322026, 1.161013, 21.199068]], "positions": [[11.021211, 4.079211, 16.88076], [5.206446, 4.1582, 17.155065], [5.296016, 6.994522, 17.153913], [2.237293, 1.16633, 17.154943], [11.03289, 1.100667, 17.155405], [12.455213, 5.500447, 19.139728], [6.668747, 5.534104, 19.210138], [9.58926, 2.657854, 19.149111], [3.795747, 2.606173, 19.139265], [3.732892, 5.552141, 19.139755], [-0.008127, 0.016319, 0.010571], [8.709951, 0.014754, 0.010355], [8.705249, 2.922838, 0.026208], [5.210651, 4.075877, 21.194002], [2.883923, 5.822948, 0.010787], [1.460686, 1.498269, 2.080482], [10.183007, 1.446574, 2.080455], [10.120153, 4.392542, 2.080945], [4.32664, 4.340861, 2.071099], [7.247153, 1.464611, 2.010072], [2.894688, 2.919504, 4.33945], [2.883009, 5.898048, 4.064805], [11.678607, 5.832385, 4.065267], [8.619883, 0.004194, 4.066297], [8.709453, 2.840515, 4.065145], [4.288993, 7.327638, 14.664679], [9.570921, -0.274099, 14.938984], [9.044217, 3.734495, 14.664339], [11.366513, 2.102775, 14.664801], [4.868726, 3.152711, 14.665831], [9.279566, 1.719918, 12.680479], [2.859581, 2.92118, 12.670633], [11.018485, 4.080808, 12.609606], [4.670999, 5.236505, 12.680016], [12.765568, 6.440314, 12.679989], [11.311748, 2.048092, 10.610105], [4.931215, 3.218429, 10.609889], [4.352328, 7.274881, 10.625742], [9.563571, -0.276166, 10.594468], [8.984685, 3.780286, 10.610321], [4.636334, 5.278797, 8.539731], [1.150331, 0.558401, 8.540221], [9.2449, 1.762211, 8.540194], [2.897414, 2.917907, 8.610604], [11.056318, 4.077535, 8.549577], [9.626907, -0.328923, 6.555531], [9.047174, 3.846004, 6.554379], [2.549387, 4.89594, 6.555409], [4.871683, 3.26422, 6.555871], [4.344979, 7.272814, 6.281226], [5.216147, 1.176679, 16.88076], [11.01151, 7.060732, 17.155065], [8.198548, 1.189458, 17.153913], [8.042357, 4.068862, 17.154943], [8.130358, 6.905731, 17.155405], [6.650149, 2.597915, 19.139728], [9.571279, -0.27096, 19.210138], [6.686728, 8.462918, 19.149111], [9.600811, 5.508705, 19.139265], [6.635424, -0.252923, 19.139755], [5.796937, 2.918851, 0.010571], [5.807419, 5.819818, 0.010355], [2.900185, 0.020306, 0.026208], [11.015715, 6.978409, 21.194002], [5.786455, 0.017884, 0.010787], [7.26575, 4.400801, 2.080482], [7.280475, 7.251638, 2.080455], [4.315089, 1.49001, 2.080945], [7.229172, -1.464203, 2.071099], [4.344621, 7.269675, 2.010072], [8.699752, 5.822036, 4.33945], [5.785541, 0.092984, 4.064805], [5.873543, 2.929853, 4.065267], [5.717351, 5.809258, 4.066297], [2.904389, -0.062017, 4.065145], [7.191525, 1.522574, 14.664679], [6.668389, 5.530965, 14.938984], [3.239153, 0.831963, 14.664339], [8.463981, 7.907839, 14.664801], [10.67379, 6.055243, 14.665831], [6.377034, 7.524982, 12.680479], [8.664645, 5.823712, 12.670633], [5.213421, 1.178276, 12.609606], [7.573531, -0.568559, 12.680016], [6.960504, 3.537782, 12.679989], [5.506684, -0.85444, 10.610105], [10.736279, 6.120961, 10.609889], [7.25486, 1.469817, 10.625742], [6.661039, 5.528898, 10.594468], [3.179621, 0.877754, 10.610321], [7.538866, -0.526267, 8.539731], [6.955395, 3.460933, 8.540221], [6.342368, 7.567275, 8.540194], [8.702478, 5.820439, 8.610604], [5.251254, 1.175003, 8.549577], [6.724375, 5.476141, 6.555531], [3.24211, 0.943472, 6.554379], [5.451919, -0.909124, 6.555409], [10.676747, 6.166752, 6.555871], [7.247511, 1.46775, 6.281226]]}}, {"cell": "Σ5(100) twist boundary with one Ca", "site": "in place of one Ag, with the grains slid, 12 neighbours at 3.07–3.12 Å and the next at 3.95", "energy_from_the_grain_eV": -0.581, "k_mesh": [4, 4, 2], "energy_eV": -754607.7759716037, "stress_GPa": [[0.5191, -0.0194, -0.0155], [-0.0194, 0.5518, 0.027], [-0.0155, 0.027, -0.2343]], "total_site_moment_bohr_magnetons": 0.0, "start_made_by": "relaxation in the learned potential PET-OMat", "start_angstrom": {"symbols": ["Ag", "Ag", "Ag", "Ag", "Ag", "Ag", "Ag", "Ag", "Ag", "Ag", "Ag", "Ag", "Ag", "Ag", "Ag", "Ag", "Ag", "Ag", "Ag", "Ag", "Ag", "Ag", "Ag", "Ag", "Ca", "Ag", "Ag", "Ag", "Ag", "Ag", "Ag", "Ag", "Ag", "Ag", "Ag", "Ag", "Ag", "Ag", "Ag", "Ag", "Ag", "Ag", "Ag", "Ag", "Ag", "Ag", "Ag", "Ag", "Ag", "Ag", "Ag", "Ag", "Ag", "Ag", "Ag", "Ag", "Ag", "Ag", "Ag", "Ag", "Ag", "Ag", "Ag", "Ag", "Ag", "Ag", "Ag", "Ag", "Ag", "Ag", "Ag", "Ag", "Ag", "Ag", "Ag", "Ag", "Ag", "Ag", "Ag", "Ag", "Ag", "Ag", "Ag", "Ag", "Ag", "Ag", "Ag", "Ag", "Ag", "Ag", "Ag", "Ag", "Ag", "Ag", "Ag", "Ag", "Ag", "Ag", "Ag", "Ag"], "cell": [[8.707596, -2.902532, 0.0], [2.902532, 8.707596, 0.0], [2.322026, 1.161013, 21.199068]], "positions": [[11.305686, 3.571473, 17.158835], [5.592901, 3.510098, 17.147625], [5.426341, 6.385144, 17.149964], [2.614268, 0.515079, 17.143306], [11.310845, 0.598002, 16.87725], [12.766143, 4.947464, 19.205564], [6.982326, 4.978858, 19.128699], [9.8919, 2.022455, 19.13493], [4.026231, 2.069527, 19.117485], [4.037788, 4.916794, 19.135721], [0.307131, -0.559862, -0.019303], [8.992528, -0.576229, 0.002546], [8.984525, 2.330655, -0.003089], [5.505536, 3.484093, 21.178566], [3.198483, 5.23441, -0.015167], [1.755642, 0.842234, 2.072394], [10.427774, 0.875269, 2.019516], [10.452458, 3.77542, 2.010408], [4.63531, 3.782854, 1.99484], [7.522765, 0.897718, 2.020582], [3.068975, 2.440498, 4.080672], [3.382675, 5.231755, 4.085555], [11.778593, 5.124333, 4.08582], [8.979978, -0.769809, 4.08997], [8.986188, 2.339471, 4.340426], [4.05418, 7.856924, 14.942666], [9.338073, 0.266106, 14.662499], [8.754927, 4.436203, 14.669483], [10.95921, 2.583806, 14.671123], [4.576143, 3.859036, 14.673127], [8.956226, 2.354059, 12.676958], [2.600771, 3.51509, 12.618222], [10.766617, 4.665694, 12.69227], [4.347206, 5.867774, 12.695264], [12.470235, 6.954061, 12.695964], [11.022273, 2.647339, 10.617894], [4.64468, 3.802692, 10.649557], [4.052391, 7.851045, 10.624102], [9.275856, 0.314128, 10.619601], [8.70368, 4.374841, 10.618141], [4.371462, 5.800295, 8.585909], [0.840272, 1.165461, 8.589149], [8.996556, 2.345069, 8.589388], [2.643945, 3.502539, 8.578052], [10.740407, 4.709911, 8.568725], [9.32639, 0.300665, 6.610611], [8.663975, 4.391304, 6.616161], [2.330116, 5.58167, 6.610291], [4.636125, 3.797117, 6.318648], [4.122765, 7.81685, 6.573404], [5.498621, 0.675394, 17.147024], [11.391226, 6.40235, 17.153255], [8.33163, 0.576238, 17.144948], [8.429072, 3.415034, 17.147781], [8.407102, 6.400002, 16.874231], [6.963634, 2.04261, 19.189669], [9.881149, -0.827845, 19.129013], [6.986609, 7.832572, 19.11846], [9.831705, 4.965838, 19.135576], [6.934785, -0.891983, 19.119154], [6.08581, 2.336696, -0.015402], [6.084392, 5.257896, -0.002736], [3.17792, -0.569312, -0.020246], [11.304724, 6.413121, 21.18318], [6.072418, -0.577292, -0.01963], [7.552143, 3.798645, 2.019156], [7.513344, 6.734615, 2.070818], [4.59362, 0.864774, 2.061396], [7.535589, -2.022312, 1.995157], [4.673265, 6.71403, 2.072329], [8.988031, 5.444551, 4.091541], [6.186707, -0.455817, 4.07807], [5.877143, 2.337564, 4.095343], [6.192961, 5.133245, 4.07971], [3.182796, -0.56225, 4.338108], [6.959595, 2.054998, 14.939614], [6.434496, 6.067538, 14.666252], [2.94853, 1.534639, 14.666654], [8.059607, 8.387367, 14.665383], [10.38422, 6.763814, 14.67472], [6.05099, 8.155564, 12.685387], [8.413987, 6.411172, 12.623074], [4.964919, 1.770146, 12.69518], [7.25452, 0.069201, 12.690564], [6.671011, 4.050602, 12.692236], [5.222391, -0.246552, 10.642407], [10.451611, 6.705423, 10.649528], [6.960082, 2.058194, 10.603463], [6.382519, 6.112655, 10.641882], [2.887643, 1.47542, 10.641189], [7.244543, -0.015908, 8.56904], [6.632812, 4.099313, 8.569981], [6.094141, 8.148831, 8.633098], [8.438456, 6.433949, 8.598012], [4.903408, 1.79557, 8.590744], [6.430725, 6.18083, 6.567949], [2.853936, 1.414376, 6.575954], [5.16053, -0.218449, 6.572871], [10.442309, 6.699101, 6.319144], [6.947218, 2.018572, 6.616882]]}, "relaxed_by_dft_angstrom": {"symbols": ["Ag", "Ag", "Ag", "Ag", "Ag", "Ag", "Ag", "Ag", "Ag", "Ag", "Ag", "Ag", "Ag", "Ag", "Ag", "Ag", "Ag", "Ag", "Ag", "Ag", "Ag", "Ag", "Ag", "Ag", "Ca", "Ag", "Ag", "Ag", "Ag", "Ag", "Ag", "Ag", "Ag", "Ag", "Ag", "Ag", "Ag", "Ag", "Ag", "Ag", "Ag", "Ag", "Ag", "Ag", "Ag", "Ag", "Ag", "Ag", "Ag", "Ag", "Ag", "Ag", "Ag", "Ag", "Ag", "Ag", "Ag", "Ag", "Ag", "Ag", "Ag", "Ag", "Ag", "Ag", "Ag", "Ag", "Ag", "Ag", "Ag", "Ag", "Ag", "Ag", "Ag", "Ag", "Ag", "Ag", "Ag", "Ag", "Ag", "Ag", "Ag", "Ag", "Ag", "Ag", "Ag", "Ag", "Ag", "Ag", "Ag", "Ag", "Ag", "Ag", "Ag", "Ag", "Ag", "Ag", "Ag", "Ag", "Ag", "Ag"], "cell": [[8.707596, -2.902532, 0.0], [2.902532, 8.707596, 0.0], [2.322026, 1.161013, 21.199068]], "positions": [[11.305686, 3.571473, 17.158835], [5.592901, 3.510098, 17.147625], [5.426341, 6.385144, 17.149964], [2.614268, 0.515079, 17.143306], [11.310845, 0.598002, 16.87725], [12.766143, 4.947464, 19.205564], [6.982326, 4.978858, 19.128699], [9.8919, 2.022455, 19.13493], [4.026231, 2.069527, 19.117485], [4.037788, 4.916794, 19.135721], [0.307131, -0.559862, -0.019303], [8.992528, -0.576229, 0.002546], [8.984525, 2.330655, -0.003089], [5.505536, 3.484093, 21.178566], [3.198483, 5.23441, -0.015167], [1.755642, 0.842234, 2.072394], [10.427774, 0.875269, 2.019516], [10.452458, 3.77542, 2.010408], [4.63531, 3.782854, 1.99484], [7.522765, 0.897718, 2.020582], [3.068975, 2.440498, 4.080672], [3.382675, 5.231755, 4.085555], [11.778593, 5.124333, 4.08582], [8.979978, -0.769809, 4.08997], [8.986188, 2.339471, 4.340426], [4.05418, 7.856924, 14.942666], [9.338073, 0.266106, 14.662499], [8.754927, 4.436203, 14.669483], [10.95921, 2.583806, 14.671123], [4.576143, 3.859036, 14.673127], [8.956226, 2.354059, 12.676958], [2.600771, 3.51509, 12.618222], [10.766617, 4.665694, 12.69227], [4.347206, 5.867774, 12.695264], [12.470235, 6.954061, 12.695964], [11.022273, 2.647339, 10.617894], [4.64468, 3.802692, 10.649557], [4.052391, 7.851045, 10.624102], [9.275856, 0.314128, 10.619601], [8.70368, 4.374841, 10.618141], [4.371462, 5.800295, 8.585909], [0.840272, 1.165461, 8.589149], [8.996556, 2.345069, 8.589388], [2.643945, 3.502539, 8.578052], [10.740407, 4.709911, 8.568725], [9.32639, 0.300665, 6.610611], [8.663975, 4.391304, 6.616161], [2.330116, 5.58167, 6.610291], [4.636125, 3.797117, 6.318648], [4.122765, 7.81685, 6.573404], [5.498621, 0.675394, 17.147024], [11.391226, 6.40235, 17.153255], [8.33163, 0.576238, 17.144948], [8.429072, 3.415034, 17.147781], [8.407102, 6.400002, 16.874231], [6.963634, 2.04261, 19.189669], [9.881149, -0.827845, 19.129013], [6.986609, 7.832572, 19.11846], [9.831705, 4.965838, 19.135576], [6.934785, -0.891983, 19.119154], [6.08581, 2.336696, -0.015402], [6.084392, 5.257896, -0.002736], [3.17792, -0.569312, -0.020246], [11.304724, 6.413121, 21.18318], [6.072418, -0.577292, -0.01963], [7.552143, 3.798645, 2.019156], [7.513344, 6.734615, 2.070818], [4.59362, 0.864774, 2.061396], [7.535589, -2.022312, 1.995157], [4.673265, 6.71403, 2.072329], [8.988031, 5.444551, 4.091541], [6.186707, -0.455817, 4.07807], [5.877143, 2.337564, 4.095343], [6.192961, 5.133245, 4.07971], [3.182796, -0.56225, 4.338108], [6.959595, 2.054998, 14.939614], [6.434496, 6.067538, 14.666252], [2.94853, 1.534639, 14.666654], [8.059607, 8.387367, 14.665383], [10.38422, 6.763814, 14.67472], [6.05099, 8.155564, 12.685387], [8.413987, 6.411172, 12.623074], [4.964919, 1.770146, 12.69518], [7.25452, 0.069201, 12.690564], [6.671011, 4.050602, 12.692236], [5.222391, -0.246552, 10.642407], [10.451611, 6.705423, 10.649528], [6.960082, 2.058194, 10.603463], [6.382519, 6.112655, 10.641882], [2.887643, 1.47542, 10.641189], [7.244543, -0.015908, 8.56904], [6.632812, 4.099313, 8.569981], [6.094141, 8.148831, 8.633098], [8.438456, 6.433949, 8.598012], [4.903408, 1.79557, 8.590744], [6.430725, 6.18083, 6.567949], [2.853936, 1.414376, 6.575954], [5.16053, -0.218449, 6.572871], [10.442309, 6.699101, 6.319144], [6.947218, 2.018572, 6.616882]]}}, {"cell": "Σ5(100) twist boundary with one Ca", "site": "in place of one Ag, 0.1 Å from site 3, with like sites only 2.85 Å apart, 12 neighbours at 2.93–3.11 Å and the next at 3.93", "energy_from_the_grain_eV": -0.117, "k_mesh": [4, 4, 2], "energy_eV": -754607.3117427648, "stress_GPa": [[0.516, -0.0072, 0.1203], [-0.0072, 0.5048, -0.0531], [0.1203, -0.0531, -0.2363]], "total_site_moment_bohr_magnetons": 0.0, "start_made_by": "relaxation in the learned potential PET-OMat", "start_angstrom": {"symbols": ["Ag", "Ag", "Ag", "Ag", "Ag", "Ag", "Ag", "Ag", "Ag", "Ag", "Ag", "Ag", "Ag", "Ag", "Ag", "Ag", "Ag", "Ag", "Ag", "Ag", "Ag", "Ag", "Ag", "Ag", "Ag", "Ag", "Ag", "Ag", "Ag", "Ag", "Ag", "Ag", "Ag", "Ag", "Ag", "Ag", "Ag", "Ag", "Ag", "Ag", "Ag", "Ag", "Ag", "Ag", "Ag", "Ag", "Ag", "Ag", "Ag", "Ag", "Ag", "Ag", "Ag", "Ag", "Ag", "Ag", "Ag", "Ag", "Ag", "Ag", "Ag", "Ag", "Ag", "Ag", "Ag", "Ag", "Ag", "Ag", "Ag", "Ag", "Ag", "Ag", "Ag", "Ag", "Ag", "Ag", "Ag", "Ag", "Ag", "Ag", "Ag", "Ca", "Ag", "Ag", "Ag", "Ag", "Ag", "Ag", "Ag", "Ag", "Ag", "Ag", "Ag", "Ag", "Ag", "Ag", "Ag", "Ag", "Ag", "Ag"], "cell": [[8.707596, -2.902532, 0.0], [2.902532, 8.707596, 0.0], [2.322026, 1.161013, 21.199068]], "positions": [[11.015843, 4.108479, 16.932112], [5.103787, 4.185, 17.16163], [5.228808, 7.027656, 17.209911], [2.170658, 1.194307, 17.155959], [10.942977, 1.14569, 17.184834], [12.39138, 5.545885, 19.160488], [6.605158, 5.552821, 19.228795], [9.525389, 2.700217, 19.173421], [3.724884, 2.637817, 19.156222], [3.670155, 5.581052, 19.167201], [-0.066794, 0.049056, 0.027322], [8.649639, 0.045656, 0.022574], [8.650164, 2.955301, 0.041096], [5.150571, 4.107495, 21.20933], [2.826858, 5.854385, 0.020619], [1.403947, 1.532771, 2.082263], [10.133593, 1.477155, 2.089097], [10.070016, 4.423749, 2.083106], [4.273335, 4.372918, 2.079932], [7.194193, 1.484888, 2.013441], [2.874111, 2.938152, 4.327345], [2.827462, 5.935067, 4.071892], [11.631834, 5.862907, 4.053339], [8.570922, 0.033777, 4.068931], [8.653701, 2.87285, 4.053114], [4.365182, 7.306086, 14.670311], [9.62031, -0.246827, 14.947373], [9.168618, 3.611399, 14.779967], [11.522635, 2.049915, 14.699599], [4.970968, 3.099296, 14.668501], [9.390414, 1.748506, 12.676248], [2.932922, 2.896268, 12.679553], [11.151757, 4.018814, 12.621775], [4.808801, 5.186582, 12.679179], [12.781403, 6.451466, 12.678581], [11.394049, 2.01395, 10.598739], [4.977599, 3.170498, 10.592157], [4.405753, 7.253294, 10.596279], [9.629063, -0.282177, 10.58854], [9.061221, 3.705429, 10.556805], [4.667135, 5.256751, 8.502377], [1.221666, 0.539629, 8.502529], [9.29481, 1.711795, 8.494978], [2.940335, 2.890844, 8.587464], [11.108757, 4.04854, 8.534833], [9.668524, -0.373139, 6.512899], [9.098757, 3.8247, 6.542009], [2.590388, 4.868177, 6.538193], [4.909702, 3.253736, 6.546255], [4.367392, 7.267844, 6.268063], [5.172936, 1.223708, 16.937821], [10.925215, 7.121751, 17.184367], [8.133683, 1.23032, 17.199379], [7.977318, 4.103106, 17.163138], [8.048134, 6.935992, 17.19772], [6.583045, 2.643505, 19.15865], [9.512741, -0.242135, 19.2292], [6.623219, 8.501468, 19.17471], [9.540257, 5.539701, 19.156755], [6.568942, -0.215874, 19.171804], [5.74088, 2.95139, 0.027825], [5.748949, 5.847093, 0.021255], [2.841082, 0.054094, 0.040943], [10.957618, 7.012115, 21.20811], [5.727541, 0.050571, 0.020567], [7.21576, 4.434134, 2.08265], [7.228621, 7.278422, 2.089182], [4.263024, 1.516409, 2.081971], [7.17028, -1.430065, 2.082577], [4.292764, 7.289784, 2.013329], [8.677082, 5.839183, 4.337341], [5.716935, 0.123682, 4.08298], [5.833301, 2.949722, 4.044298], [5.675957, 5.826845, 4.078789], [2.838014, -0.036149, 4.044337], [7.2783, 1.51145, 14.666627], [6.621761, 5.532983, 15.029761], [3.275095, 0.828145, 14.69948], [8.564282, 7.964532, 14.772416], [10.826585, 6.04034, 14.728739], [6.35454, 7.573399, 12.664936], [8.696124, 5.780359, 12.731378], [5.245771, 1.087639, 12.613477], [7.658677, -0.527171, 12.690004], [6.996614, 3.395238, 12.6388], [5.543545, -0.845985, 10.549501], [10.829048, 6.105285, 10.57123], [7.31114, 1.426265, 10.594079], [6.671326, 5.490842, 10.5363], [3.217925, 0.868006, 10.589747], [7.598282, -0.551364, 8.522951], [7.007972, 3.432637, 8.517711], [6.384808, 7.546954, 8.509949], [8.749833, 5.787608, 8.625038], [5.300359, 1.169195, 8.513232], [6.768595, 5.454774, 6.539611], [3.315582, 0.921897, 6.517145], [5.51612, -0.940241, 6.562089], [10.712407, 6.13183, 6.567896], [7.269359, 1.462199, 6.268538]]}, "relaxed_by_dft_angstrom": {"symbols": ["Ag", "Ag", "Ag", "Ag", "Ag", "Ag", "Ag", "Ag", "Ag", "Ag", "Ag", "Ag", "Ag", "Ag", "Ag", "Ag", "Ag", "Ag", "Ag", "Ag", "Ag", "Ag", "Ag", "Ag", "Ag", "Ag", "Ag", "Ag", "Ag", "Ag", "Ag", "Ag", "Ag", "Ag", "Ag", "Ag", "Ag", "Ag", "Ag", "Ag", "Ag", "Ag", "Ag", "Ag", "Ag", "Ag", "Ag", "Ag", "Ag", "Ag", "Ag", "Ag", "Ag", "Ag", "Ag", "Ag", "Ag", "Ag", "Ag", "Ag", "Ag", "Ag", "Ag", "Ag", "Ag", "Ag", "Ag", "Ag", "Ag", "Ag", "Ag", "Ag", "Ag", "Ag", "Ag", "Ag", "Ag", "Ag", "Ag", "Ag", "Ag", "Ca", "Ag", "Ag", "Ag", "Ag", "Ag", "Ag", "Ag", "Ag", "Ag", "Ag", "Ag", "Ag", "Ag", "Ag", "Ag", "Ag", "Ag", "Ag"], "cell": [[8.707596, -2.902532, 0.0], [2.902532, 8.707596, 0.0], [2.322026, 1.161013, 21.199068]], "positions": [[11.015843, 4.108479, 16.932112], [5.103787, 4.185, 17.16163], [5.228808, 7.027656, 17.209911], [2.170658, 1.194307, 17.155959], [10.942977, 1.14569, 17.184834], [12.39138, 5.545885, 19.160488], [6.605158, 5.552821, 19.228795], [9.525389, 2.700217, 19.173421], [3.724884, 2.637817, 19.156222], [3.670155, 5.581052, 19.167201], [-0.066794, 0.049056, 0.027322], [8.649639, 0.045656, 0.022574], [8.650164, 2.955301, 0.041096], [5.150571, 4.107495, 21.20933], [2.826858, 5.854385, 0.020619], [1.403947, 1.532771, 2.082263], [10.133593, 1.477155, 2.089097], [10.070016, 4.423749, 2.083106], [4.273335, 4.372918, 2.079932], [7.194193, 1.484888, 2.013441], [2.874111, 2.938152, 4.327345], [2.827462, 5.935067, 4.071892], [11.631834, 5.862907, 4.053339], [8.570922, 0.033777, 4.068931], [8.653701, 2.87285, 4.053114], [4.365182, 7.306086, 14.670311], [9.62031, -0.246827, 14.947373], [9.168618, 3.611399, 14.779967], [11.522635, 2.049915, 14.699599], [4.970968, 3.099296, 14.668501], [9.390414, 1.748506, 12.676248], [2.932922, 2.896268, 12.679553], [11.151757, 4.018814, 12.621775], [4.808801, 5.186582, 12.679179], [12.781403, 6.451466, 12.678581], [11.394049, 2.01395, 10.598739], [4.977599, 3.170498, 10.592157], [4.405753, 7.253294, 10.596279], [9.629063, -0.282177, 10.58854], [9.061221, 3.705429, 10.556805], [4.667135, 5.256751, 8.502377], [1.221666, 0.539629, 8.502529], [9.29481, 1.711795, 8.494978], [2.940335, 2.890844, 8.587464], [11.108757, 4.04854, 8.534833], [9.668524, -0.373139, 6.512899], [9.098757, 3.8247, 6.542009], [2.590388, 4.868177, 6.538193], [4.909702, 3.253736, 6.546255], [4.367392, 7.267844, 6.268063], [5.172936, 1.223708, 16.937821], [10.925215, 7.121751, 17.184367], [8.133683, 1.23032, 17.199379], [7.977318, 4.103106, 17.163138], [8.048134, 6.935992, 17.19772], [6.583045, 2.643505, 19.15865], [9.512741, -0.242135, 19.2292], [6.623219, 8.501468, 19.17471], [9.540257, 5.539701, 19.156755], [6.568942, -0.215874, 19.171804], [5.74088, 2.95139, 0.027825], [5.748949, 5.847093, 0.021255], [2.841082, 0.054094, 0.040943], [10.957618, 7.012115, 21.20811], [5.727541, 0.050571, 0.020567], [7.21576, 4.434134, 2.08265], [7.228621, 7.278422, 2.089182], [4.263024, 1.516409, 2.081971], [7.17028, -1.430065, 2.082577], [4.292764, 7.289784, 2.013329], [8.677082, 5.839183, 4.337341], [5.716935, 0.123682, 4.08298], [5.833301, 2.949722, 4.044298], [5.675957, 5.826845, 4.078789], [2.838014, -0.036149, 4.044337], [7.2783, 1.51145, 14.666627], [6.621761, 5.532983, 15.029761], [3.275095, 0.828145, 14.69948], [8.564282, 7.964532, 14.772416], [10.826585, 6.04034, 14.728739], [6.35454, 7.573399, 12.664936], [8.696124, 5.780359, 12.731378], [5.245771, 1.087639, 12.613477], [7.658677, -0.527171, 12.690004], [6.996614, 3.395238, 12.6388], [5.543545, -0.845985, 10.549501], [10.829048, 6.105285, 10.57123], [7.31114, 1.426265, 10.594079], [6.671326, 5.490842, 10.5363], [3.217925, 0.868006, 10.589747], [7.598282, -0.551364, 8.522951], [7.007972, 3.432637, 8.517711], [6.384808, 7.546954, 8.509949], [8.749833, 5.787608, 8.625038], [5.300359, 1.169195, 8.513232], [6.768595, 5.454774, 6.539611], [3.315582, 0.921897, 6.517145], [5.51612, -0.940241, 6.562089], [10.712407, 6.13183, 6.567896], [7.269359, 1.462199, 6.268538]]}}, {"cell": "Σ5(100) twist boundary with one Ca", "site": "in place of one Ag, 0.0 Å from site 4, 12 neighbours at 2.97–3.05 Å and the next at 4.00", "energy_from_the_grain_eV": -0.02, "k_mesh": [4, 4, 2], "energy_eV": -754607.2087552603, "stress_GPa": [[0.4905, -0.0314, -0.0336], [-0.0314, 0.5611, 0.025], [-0.0336, 0.025, -0.3406]], "total_site_moment_bohr_magnetons": 0.0, "start_made_by": "relaxation in the learned potential PET-OMat", "start_angstrom": {"symbols": ["Ag", "Ag", "Ag", "Ag", "Ag", "Ag", "Ag", "Ag", "Ag", "Ag", "Ag", "Ag", "Ag", "Ag", "Ag", "Ag", "Ag", "Ag", "Ag", "Ag", "Ag", "Ag", "Ag", "Ag", "Ag", "Ag", "Ag", "Ag", "Ag", "Ag", "Ag", "Ag", "Ag", "Ag", "Ag", "Ag", "Ag", "Ag", "Ag", "Ag", "Ag", "Ag", "Ag", "Ag", "Ag", "Ag", "Ag", "Ag", "Ag", "Ag", "Ag", "Ag", "Ag", "Ag", "Ag", "Ag", "Ag", "Ag", "Ag", "Ag", "Ag", "Ag", "Ag", "Ag", "Ag", "Ag", "Ag", "Ag", "Ag", "Ag", "Ag", "Ag", "Ag", "Ag", "Ag", "Ag", "Ag", "Ag", "Ag", "Ag", "Ag", "Ag", "Ag", "Ag", "Ag", "Ag", "Ag", "Ag", "Ag", "Ag", "Ag", "Ag", "Ag", "Ca", "Ag", "Ag", "Ag", "Ag", "Ag", "Ag"], "cell": [[8.707596, -2.902532, 0.0], [2.902532, 8.707596, 0.0], [2.322026, 1.161013, 21.199068]], "positions": [[11.026834, 4.080565, 16.895646], [5.233597, 4.158469, 17.182644], [5.316528, 6.996259, 17.163561], [2.249269, 1.165016, 17.18094], [11.060172, 1.091125, 17.170596], [12.468281, 5.496255, 19.14624], [6.687176, 5.538281, 19.215875], [9.609436, 2.657268, 19.151679], [3.815089, 2.602318, 19.14906], [3.748748, 5.553158, 19.142701], [0.005584, 0.01209, 0.002759], [8.727983, 0.01054, 0.004881], [8.717555, 2.922123, 0.022107], [5.226319, 4.076596, 21.188136], [2.89443, 5.821163, 0.00563], [1.485099, 1.492775, 2.068941], [10.191708, 1.4354, 2.068556], [10.121256, 4.382191, 2.068091], [4.328733, 4.346004, 2.058439], [7.259123, 1.464136, 1.984106], [2.899429, 2.920848, 4.336515], [2.860611, 5.877113, 4.057238], [11.710397, 5.788362, 4.014536], [8.650138, -0.029959, 4.058095], [8.674987, 2.818126, 4.01126], [4.267122, 7.339395, 14.700169], [9.565978, -0.275163, 14.970709], [9.02473, 3.755193, 14.673349], [11.329817, 2.116784, 14.695619], [4.831837, 3.167872, 14.711155], [9.267744, 1.707526, 12.735382], [2.847662, 2.934165, 12.692357], [11.017599, 4.08906, 12.644097], [4.636639, 5.238373, 12.736141], [12.767859, 6.463163, 12.735322], [11.333413, 2.0618, 10.636967], [4.919692, 3.195275, 10.634302], [4.34062, 7.284076, 10.655287], [9.548458, -0.232145, 10.621914], [8.98172, 3.739706, 10.693352], [4.728513, 5.205913, 8.549601], [1.040753, 0.64309, 8.557519], [9.31222, 1.871018, 8.557319], [2.887653, 2.924429, 8.649719], [11.177294, 4.069019, 8.532493], [9.628824, -0.180261, 6.577463], [9.233849, 3.827547, 6.440972], [2.682477, 4.890311, 6.573382], [4.854424, 3.122247, 6.57269], [4.343444, 7.273186, 6.246626], [5.224981, 1.173271, 16.901104], [11.030467, 7.05781, 17.17172], [8.221725, 1.188799, 17.165695], [8.059643, 4.068232, 17.170901], [8.152514, 6.899768, 17.160366], [6.670305, 2.596107, 19.145695], [9.586932, -0.270596, 19.217304], [6.706127, 8.460196, 19.153106], [9.616296, 5.508503, 19.145598], [6.651509, -0.252523, 19.141608], [5.810668, 2.922926, 0.004561], [5.823585, 5.823183, 0.005381], [2.920816, 0.022272, 0.021556], [11.029629, 6.978192, 21.19049], [5.804854, 0.018155, 0.004262], [7.267014, 4.411476, 2.067543], [7.305637, 7.26432, 2.065816], [4.333709, 1.502639, 2.069825], [7.254294, -1.475783, 2.055868], [4.356481, 7.271245, 1.983857], [8.704732, 5.823259, 4.329658], [5.842352, 0.111802, 4.012157], [5.862114, 2.966324, 4.061307], [5.707246, 5.857693, 4.010361], [2.952055, -0.040343, 4.059575], [7.168307, 1.536784, 14.703135], [6.660311, 5.534307, 14.956934], [3.230975, 0.835931, 14.697517], [8.440789, 7.911755, 14.67488], [10.645684, 6.068388, 14.686945], [6.348861, 7.531667, 12.717159], [8.652387, 5.831582, 12.665779], [5.188419, 1.212155, 12.661618], [7.561045, -0.548839, 12.71901], [6.934476, 3.539701, 12.721587], [5.478308, -0.806513, 10.689431], [10.769066, 6.146275, 10.686654], [7.237239, 1.474711, 10.658209], [6.602578, 5.519892, 10.670615], [3.135308, 0.883681, 10.640151], [7.540719, -0.394383, 8.524376], [6.929541, 3.338935, 8.529339], [6.206855, 7.58514, 8.52698], [8.694552, 5.820758, 8.583539], [5.162018, 1.078577, 8.565655], [6.695545, 5.284545, 6.443711], [3.087196, 0.95614, 6.574725], [5.252961, -0.880157, 6.443926], [10.69509, 6.362839, 6.441704], [7.245337, 1.473441, 6.246482]]}, "relaxed_by_dft_angstrom": {"symbols": ["Ag", "Ag", "Ag", "Ag", "Ag", "Ag", "Ag", "Ag", "Ag", "Ag", "Ag", "Ag", "Ag", "Ag", "Ag", "Ag", "Ag", "Ag", "Ag", "Ag", "Ag", "Ag", "Ag", "Ag", "Ag", "Ag", "Ag", "Ag", "Ag", "Ag", "Ag", "Ag", "Ag", "Ag", "Ag", "Ag", "Ag", "Ag", "Ag", "Ag", "Ag", "Ag", "Ag", "Ag", "Ag", "Ag", "Ag", "Ag", "Ag", "Ag", "Ag", "Ag", "Ag", "Ag", "Ag", "Ag", "Ag", "Ag", "Ag", "Ag", "Ag", "Ag", "Ag", "Ag", "Ag", "Ag", "Ag", "Ag", "Ag", "Ag", "Ag", "Ag", "Ag", "Ag", "Ag", "Ag", "Ag", "Ag", "Ag", "Ag", "Ag", "Ag", "Ag", "Ag", "Ag", "Ag", "Ag", "Ag", "Ag", "Ag", "Ag", "Ag", "Ag", "Ca", "Ag", "Ag", "Ag", "Ag", "Ag", "Ag"], "cell": [[8.707596, -2.902532, 0.0], [2.902532, 8.707596, 0.0], [2.322026, 1.161013, 21.199068]], "positions": [[11.026834, 4.080565, 16.895646], [5.233597, 4.158469, 17.182644], [5.316528, 6.996259, 17.163561], [2.249269, 1.165016, 17.18094], [11.060172, 1.091125, 17.170596], [12.468281, 5.496255, 19.14624], [6.687176, 5.538281, 19.215875], [9.609436, 2.657268, 19.151679], [3.815089, 2.602318, 19.14906], [3.748748, 5.553158, 19.142701], [0.005584, 0.01209, 0.002759], [8.727983, 0.01054, 0.004881], [8.717555, 2.922123, 0.022107], [5.226319, 4.076596, 21.188136], [2.89443, 5.821163, 0.00563], [1.485099, 1.492775, 2.068941], [10.191708, 1.4354, 2.068556], [10.121256, 4.382191, 2.068091], [4.328733, 4.346004, 2.058439], [7.259123, 1.464136, 1.984106], [2.899429, 2.920848, 4.336515], [2.860611, 5.877113, 4.057238], [11.710397, 5.788362, 4.014536], [8.650138, -0.029959, 4.058095], [8.674987, 2.818126, 4.01126], [4.267122, 7.339395, 14.700169], [9.565978, -0.275163, 14.970709], [9.02473, 3.755193, 14.673349], [11.329817, 2.116784, 14.695619], [4.831837, 3.167872, 14.711155], [9.267744, 1.707526, 12.735382], [2.847662, 2.934165, 12.692357], [11.017599, 4.08906, 12.644097], [4.636639, 5.238373, 12.736141], [12.767859, 6.463163, 12.735322], [11.333413, 2.0618, 10.636967], [4.919692, 3.195275, 10.634302], [4.34062, 7.284076, 10.655287], [9.548458, -0.232145, 10.621914], [8.98172, 3.739706, 10.693352], [4.728513, 5.205913, 8.549601], [1.040753, 0.64309, 8.557519], [9.31222, 1.871018, 8.557319], [2.887653, 2.924429, 8.649719], [11.177294, 4.069019, 8.532493], [9.628824, -0.180261, 6.577463], [9.233849, 3.827547, 6.440972], [2.682477, 4.890311, 6.573382], [4.854424, 3.122247, 6.57269], [4.343444, 7.273186, 6.246626], [5.224981, 1.173271, 16.901104], [11.030467, 7.05781, 17.17172], [8.221725, 1.188799, 17.165695], [8.059643, 4.068232, 17.170901], [8.152514, 6.899768, 17.160366], [6.670305, 2.596107, 19.145695], [9.586932, -0.270596, 19.217304], [6.706127, 8.460196, 19.153106], [9.616296, 5.508503, 19.145598], [6.651509, -0.252523, 19.141608], [5.810668, 2.922926, 0.004561], [5.823585, 5.823183, 0.005381], [2.920816, 0.022272, 0.021556], [11.029629, 6.978192, 21.19049], [5.804854, 0.018155, 0.004262], [7.267014, 4.411476, 2.067543], [7.305637, 7.26432, 2.065816], [4.333709, 1.502639, 2.069825], [7.254294, -1.475783, 2.055868], [4.356481, 7.271245, 1.983857], [8.704732, 5.823259, 4.329658], [5.842352, 0.111802, 4.012157], [5.862114, 2.966324, 4.061307], [5.707246, 5.857693, 4.010361], [2.952055, -0.040343, 4.059575], [7.168307, 1.536784, 14.703135], [6.660311, 5.534307, 14.956934], [3.230975, 0.835931, 14.697517], [8.440789, 7.911755, 14.67488], [10.645684, 6.068388, 14.686945], [6.348861, 7.531667, 12.717159], [8.652387, 5.831582, 12.665779], [5.188419, 1.212155, 12.661618], [7.561045, -0.548839, 12.71901], [6.934476, 3.539701, 12.721587], [5.478308, -0.806513, 10.689431], [10.769066, 6.146275, 10.686654], [7.237239, 1.474711, 10.658209], [6.602578, 5.519892, 10.670615], [3.135308, 0.883681, 10.640151], [7.540719, -0.394383, 8.524376], [6.929541, 3.338935, 8.529339], [6.206855, 7.58514, 8.52698], [8.694552, 5.820758, 8.583539], [5.162018, 1.078577, 8.565655], [6.695545, 5.284545, 6.443711], [3.087196, 0.95614, 6.574725], [5.252961, -0.880157, 6.443926], [10.69509, 6.362839, 6.441704], [7.245337, 1.473441, 6.246482]]}}], "run_times": ["r²SCAN equation of state in the DFT code (1 atoms): 14 s on 16 vCPUs (Intel Xeon).", "vibrations with the learned potential PET-OMat (108 atoms): 63 s on 16 vCPUs (Intel Xeon).", "search for sites, and vibrations, with the learned potential PET-OMat, 4 runs (88 to 108 atoms): 120 to 248 s each on 16 vCPUs (AMD EPYC, Intel Xeon).", "r²SCAN relaxation, 14 runs (88 to 108 atoms): 119 to 731 s each on 16 vCPUs (AMD EPYC, Intel Xeon).", "search for the boundary's structure with the learned potential PET-OMat, 3 runs (88 to 100 atoms): 48 to 56 s each on 16 vCPUs (Intel Xeon)."]}